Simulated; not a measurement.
{"material": "K in Mo at 400 K", "family": "solutes at the grain boundaries of liners, plugs and other chip metals", "design": {"metal": "Mo", "solute": "K", "kelvin": 400}, "subject": "A solute's segregation to high-angle grain boundaries of a metal", "method": "The DFT code: r²SCAN with PAW at 420 eV and Gaussian smearing of 0.2 eV, extrapolated to none, with spin where the host is Co, and a starting spin on solutes that may keep one. One solute lies in a crystal of 96 to 128 atoms, or at one of three high-angle boundaries in a periodic bicrystal of 80 to 112. The learned potential PET-OMat (or PET-MAD, for Ti, and for O and F in Co, Mo and W) picks up to four sites at each, and DFT relaxes them. The boundaries' widths, the harmonic vibrations and the thermal expansion come from such a potential. White and Coghlan's isotherm combines the sites. Each energy is corrected, from DFT's stress, for the strain that the cell would release if the grain could swell or the boundary widen. The boundary's stiffness is the potential's.", "check_against_measurements": {"summary": "No usable free energy of one solute was found measured in any of these metals, so the checks are on others. On fourteen pairs in Cu, Ni, Al, Pt and Nb, the change between two solutes was 0.28 eV off, against 0.46 for predicting no change, and on ten in Fe it was 0.55 against 0.35, mostly since P and S were 1.1 and 0.7 eV too strong, with nearly every large change in the right direction. The measured values were about 0.6 of ours, so the error grows with the strength. Four pairs in hcp metals were checked, which is too few for a verdict. Ca and Y in Mg (−0.37 and −0.25 eV) were near the −0.32 and −0.27 that we derived from single boundaries' profiles (Mouhib 2024, whose own value from the peak is about −0.16, and Robson 2016). Co and Cr in Zr were too strong by 1.2 and 0.5 eV, against tracer diffusion's −0.07 and 0 (Corvalán Moya 2007), and the cause is unchecked. In an as-grown Ru film, which needn't be at equilibrium, one impurity that segregates in our calculation wasn't enriched at the boundaries (Wang and co-workers). Nothing checks the deepest site or the added volume, and the clean boundaries' energies, which the reports print, failed a check against hot metals, by threefold in W and Mo.", "properties": {"free energy of segregation to the boundaries": {"bar": "unchecked", "least_change_taken_as_resolved": "0.7 eV"}}, "failed": {"a clean boundary's energy": "an error in a change of 0.60 in the logarithm, against a bar of 0.30 and 0.50 for predicting no change"}}, "limits": "Three ordered boundaries stand for a polycrystal's. The sites fill independently, so solutes neither attract nor repel one another, beyond their own images 5 to 10 Å away. Whether the solute would dissolve or precipitate isn't tested. A site is set aside if the boundary rebuilds around it and stays so without the solute. In the small cell one grain can slide about 1 Å towards a solute. Such sites are kept, and their number is rough. A solute with no preference comes out near −0.05 eV, since the sites that are counted can make several monolayers. The boundaries in Ti, hcp Co and Au include twins or other boundaries of low energy, since some that are more general rebuild in the potential. r²SCAN in the DFT code gives hcp Co a fault of −75 mJ/m², against a measured 27 (Korner 1983), and magnetises Pd, which is held nonmagnetic here. The causes are unchecked. A solute with spin starts from one state in each cell, and no lower one is sought. In test cells of non-magnetic metals, of which only Cu's had a grain boundary, other starts lowered none by more than 0.13 eV, except Co in Au (0.7 eV). At the twist boundaries of Ti and hcp Co, the k-mesh lacks some of the cell's symmetry along its long axis, which the DFT code may warn of. The effect wasn't measured.", "values": [{"property": "volume that one dissolved atom adds", "value": 6.339, "unit": "Å³"}, {"property": "free energy of segregation to the boundaries", "value": -2.29, "unit": "eV"}, {"property": "segregation energy at the deepest site that was calculated", "value": -2.645, "unit": "eV"}], "free_energy_of_segregation_eV_by_kelvin": {"400": -2.29, "500": -2.267, "600": -2.243, "700": -2.221, "800": -2.203, "900": -2.187}, "report": "Mo is bcc here, with a = 3.151 Å and a bulk modulus of 271 GPa.\nIn the grain, K (in place of one Mo, 14 neighbours at 2.81–3.19 Å and the next at 4.47) changes the volume by +6.34 Å³, or +41% of one Mo atom's. The learned potential PET-OMat relaxed that cell, and r²SCAN relaxed it further.\nThe energy to move one K from the grain to each site, without vibrations, so that a negative one attracts it. The learned potential PET-OMat picked and first relaxed these sites, and r²SCAN in the DFT code relaxed them further wherever its forces asked for that. A site's number names a place in that clean boundary, and is the same for every solute in this metal. Its count can take in other sites that are nearly alike.\n  Σ3(111) tilt, clean 2.05 J/m² at 0 K:\n    -2.00 eV, counted as 5.8 sites/nm² (in place of one Mo, 0.0 Å from site 3, 14 neighbours at 2.90–3.35 Å and the next at 4.45)\n    -1.84 eV, counted as 11.6 sites/nm² (in place of one Mo, 0.6 Å from site 2, 9 neighbours at 2.73–3.08 Å and the next at 3.36)\n  Σ5(310) tilt, clean 1.83 J/m² at 0 K:\n    -1.61 eV, counted as 6.4 sites/nm² (in place of one Mo, 0.2 Å from site 1, 14 neighbours at 2.70–3.41 Å and the next at 4.01)\n    -1.31 eV, counted as 12.7 sites/nm² (in place of one Mo, 0.3 Å from site 2, with like sites only 2.54 Å apart, 13 neighbours at 2.48–3.35 Å and the next at 3.66)\n    -0.82 eV, counted as 12.7 sites/nm² (in place of one Mo, 0.4 Å from site 3, 12 neighbours at 2.60–3.32 Å and the next at 3.50)\n  Σ5(210) tilt, clean 2.24 J/m² at 0 K:\n    -2.64 eV, counted as 4.5 sites/nm² (in place of one Mo, 0.3 Å from site 3, 1 neighbour at 2.52 Å and the next at 2.92)\n    -2.52 eV, counted as 4.5 sites/nm² (in place of one Mo, 0.3 Å from site 4, 1 neighbour at 2.51 Å and the next at 2.91)\n    -2.30 eV, counted as 4.5 sites/nm² (in place of one Mo, 0.4 Å from site 2, 16 neighbours at 2.92–3.69 Å and the next at 4.56)\nTo the three boundaries together, at 400 K and a quarter of a monolayer, the free energy of segregation is -2.29 eV. It would be -2.28 without the vibrations and thermal expansion, which are the learned potential's, on the structures that it relaxed.", "cells": [{"cell": "clean grain", "k_mesh": [6, 6, 6], "energy_eV": -635852.1504372944, "stress_GPa": [[0.0661, 0.0, -0.0], [0.0, 0.0661, 0.0], [-0.0, 0.0, 0.0661]], "total_site_moment_bohr_magnetons": 0.0, "start_made_by": "the ideal lattice", "start_angstrom": {"symbols": ["Mo", "Mo", "Mo", "Mo", "Mo", "Mo", "Mo", "Mo", "Mo", "Mo", "Mo", "Mo", "Mo", "Mo", "Mo", "Mo", "Mo", "Mo", "Mo", "Mo", "Mo", "Mo", "Mo", "Mo", "Mo", "Mo", "Mo", "Mo", "Mo", "Mo", "Mo", "Mo", "Mo", "Mo", "Mo", "Mo", "Mo", "Mo", "Mo", "Mo", "Mo", "Mo", "Mo", "Mo", "Mo", "Mo", "Mo", "Mo", "Mo", "Mo", "Mo", "Mo", "Mo", "Mo", "Mo", "Mo", "Mo", "Mo", "Mo", "Mo", "Mo", "Mo", "Mo", "Mo", "Mo", "Mo", "Mo", "Mo", "Mo", "Mo", "Mo", "Mo", "Mo", "Mo", "Mo", "Mo", "Mo", "Mo", "Mo", "Mo", "Mo", "Mo", "Mo", "Mo", "Mo", "Mo", "Mo", "Mo", "Mo", "Mo", "Mo", "Mo", "Mo", "Mo", "Mo", "Mo", "Mo", "Mo", "Mo", "Mo", "Mo", "Mo", "Mo", "Mo", "Mo", "Mo", "Mo", "Mo", "Mo", "Mo", "Mo", "Mo", "Mo", "Mo", "Mo", "Mo", "Mo", "Mo", "Mo", "Mo", "Mo", "Mo", "Mo", "Mo", "Mo", "Mo", "Mo", "Mo"], "cell": [[12.6044, 0.0, 0.0], [0.0, 12.6044, 0.0], [0.0, 0.0, 12.6044]], "positions": [[0.0, 0.0, 0.0], [1.57555, 1.57555, 1.57555], [0.0, 0.0, 3.1511], [1.57555, 1.57555, 4.72665], [0.0, 0.0, 6.3022], [1.57555, 1.57555, 7.87775], [0.0, 0.0, 9.4533], [1.57555, 1.57555, 11.02885], [0.0, 3.1511, 0.0], [1.57555, 4.72665, 1.57555], [0.0, 3.1511, 3.1511], [1.57555, 4.72665, 4.72665], [0.0, 3.1511, 6.3022], [1.57555, 4.72665, 7.87775], [0.0, 3.1511, 9.4533], [1.57555, 4.72665, 11.02885], [0.0, 6.3022, 0.0], [1.57555, 7.87775, 1.57555], [0.0, 6.3022, 3.1511], [1.57555, 7.87775, 4.72665], [0.0, 6.3022, 6.3022], [1.57555, 7.87775, 7.87775], [0.0, 6.3022, 9.4533], [1.57555, 7.87775, 11.02885], [0.0, 9.4533, 0.0], [1.57555, 11.02885, 1.57555], [0.0, 9.4533, 3.1511], [1.57555, 11.02885, 4.72665], [0.0, 9.4533, 6.3022], [1.57555, 11.02885, 7.87775], [0.0, 9.4533, 9.4533], [1.57555, 11.02885, 11.02885], [3.1511, 0.0, 0.0], [4.72665, 1.57555, 1.57555], [3.1511, 0.0, 3.1511], [4.72665, 1.57555, 4.72665], [3.1511, 0.0, 6.3022], [4.72665, 1.57555, 7.87775], [3.1511, 0.0, 9.4533], [4.72665, 1.57555, 11.02885], [3.1511, 3.1511, 0.0], [4.72665, 4.72665, 1.57555], [3.1511, 3.1511, 3.1511], [4.72665, 4.72665, 4.72665], [3.1511, 3.1511, 6.3022], [4.72665, 4.72665, 7.87775], [3.1511, 3.1511, 9.4533], [4.72665, 4.72665, 11.02885], [3.1511, 6.3022, 0.0], [4.72665, 7.87775, 1.57555], [3.1511, 6.3022, 3.1511], [4.72665, 7.87775, 4.72665], [3.1511, 6.3022, 6.3022], [4.72665, 7.87775, 7.87775], [3.1511, 6.3022, 9.4533], [4.72665, 7.87775, 11.02885], [3.1511, 9.4533, 0.0], [4.72665, 11.02885, 1.57555], [3.1511, 9.4533, 3.1511], [4.72665, 11.02885, 4.72665], [3.1511, 9.4533, 6.3022], [4.72665, 11.02885, 7.87775], [3.1511, 9.4533, 9.4533], [4.72665, 11.02885, 11.02885], [6.3022, 0.0, 0.0], [7.87775, 1.57555, 1.57555], [6.3022, 0.0, 3.1511], [7.87775, 1.57555, 4.72665], [6.3022, 0.0, 6.3022], [7.87775, 1.57555, 7.87775], [6.3022, 0.0, 9.4533], [7.87775, 1.57555, 11.02885], [6.3022, 3.1511, 0.0], [7.87775, 4.72665, 1.57555], [6.3022, 3.1511, 3.1511], [7.87775, 4.72665, 4.72665], [6.3022, 3.1511, 6.3022], [7.87775, 4.72665, 7.87775], [6.3022, 3.1511, 9.4533], [7.87775, 4.72665, 11.02885], [6.3022, 6.3022, 0.0], [7.87775, 7.87775, 1.57555], [6.3022, 6.3022, 3.1511], [7.87775, 7.87775, 4.72665], [6.3022, 6.3022, 6.3022], [7.87775, 7.87775, 7.87775], [6.3022, 6.3022, 9.4533], [7.87775, 7.87775, 11.02885], [6.3022, 9.4533, 0.0], [7.87775, 11.02885, 1.57555], [6.3022, 9.4533, 3.1511], [7.87775, 11.02885, 4.72665], [6.3022, 9.4533, 6.3022], [7.87775, 11.02885, 7.87775], [6.3022, 9.4533, 9.4533], [7.87775, 11.02885, 11.02885], [9.4533, 0.0, 0.0], [11.02885, 1.57555, 1.57555], [9.4533, 0.0, 3.1511], [11.02885, 1.57555, 4.72665], [9.4533, 0.0, 6.3022], [11.02885, 1.57555, 7.87775], [9.4533, 0.0, 9.4533], [11.02885, 1.57555, 11.02885], [9.4533, 3.1511, 0.0], [11.02885, 4.72665, 1.57555], [9.4533, 3.1511, 3.1511], [11.02885, 4.72665, 4.72665], [9.4533, 3.1511, 6.3022], [11.02885, 4.72665, 7.87775], [9.4533, 3.1511, 9.4533], [11.02885, 4.72665, 11.02885], [9.4533, 6.3022, 0.0], [11.02885, 7.87775, 1.57555], [9.4533, 6.3022, 3.1511], [11.02885, 7.87775, 4.72665], [9.4533, 6.3022, 6.3022], [11.02885, 7.87775, 7.87775], [9.4533, 6.3022, 9.4533], [11.02885, 7.87775, 11.02885], [9.4533, 9.4533, 0.0], [11.02885, 11.02885, 1.57555], [9.4533, 9.4533, 3.1511], [11.02885, 11.02885, 4.72665], [9.4533, 9.4533, 6.3022], [11.02885, 11.02885, 7.87775], [9.4533, 9.4533, 9.4533], [11.02885, 11.02885, 11.02885]]}, "relaxed_by_dft_angstrom": {"symbols": ["Mo", "Mo", "Mo", "Mo", "Mo", "Mo", "Mo", "Mo", "Mo", "Mo", "Mo", "Mo", "Mo", "Mo", "Mo", "Mo", "Mo", "Mo", "Mo", "Mo", "Mo", "Mo", "Mo", "Mo", "Mo", "Mo", "Mo", "Mo", "Mo", "Mo", "Mo", "Mo", "Mo", "Mo", "Mo", "Mo", "Mo", "Mo", "Mo", "Mo", "Mo", "Mo", "Mo", "Mo", "Mo", "Mo", "Mo", "Mo", "Mo", "Mo", "Mo", "Mo", "Mo", "Mo", "Mo", "Mo", "Mo", "Mo", "Mo", "Mo", "Mo", "Mo", "Mo", "Mo", "Mo", "Mo", "Mo", "Mo", "Mo", "Mo", "Mo", "Mo", "Mo", "Mo", "Mo", "Mo", "Mo", "Mo", "Mo", "Mo", "Mo", "Mo", "Mo", "Mo", "Mo", "Mo", "Mo", "Mo", "Mo", "Mo", "Mo", "Mo", "Mo", "Mo", "Mo", "Mo", "Mo", "Mo", "Mo", "Mo", "Mo", "Mo", "Mo", "Mo", "Mo", "Mo", "Mo", "Mo", "Mo", "Mo", "Mo", "Mo", "Mo", "Mo", "Mo", "Mo", "Mo", "Mo", "Mo", "Mo", "Mo", "Mo", "Mo", "Mo", "Mo", "Mo", "Mo", "Mo"], "cell": [[12.6044, 0.0, 0.0], [0.0, 12.6044, 0.0], [0.0, 0.0, 12.6044]], "positions": [[0.0, 0.0, 0.0], [1.57555, 1.57555, 1.57555], [0.0, 0.0, 3.1511], [1.57555, 1.57555, 4.72665], [0.0, 0.0, 6.3022], [1.57555, 1.57555, 7.87775], [0.0, 0.0, 9.4533], [1.57555, 1.57555, 11.02885], [0.0, 3.1511, 0.0], [1.57555, 4.72665, 1.57555], [0.0, 3.1511, 3.1511], [1.57555, 4.72665, 4.72665], [0.0, 3.1511, 6.3022], [1.57555, 4.72665, 7.87775], [0.0, 3.1511, 9.4533], [1.57555, 4.72665, 11.02885], [0.0, 6.3022, 0.0], [1.57555, 7.87775, 1.57555], [0.0, 6.3022, 3.1511], [1.57555, 7.87775, 4.72665], [0.0, 6.3022, 6.3022], [1.57555, 7.87775, 7.87775], [0.0, 6.3022, 9.4533], [1.57555, 7.87775, 11.02885], [0.0, 9.4533, 0.0], [1.57555, 11.02885, 1.57555], [0.0, 9.4533, 3.1511], [1.57555, 11.02885, 4.72665], [0.0, 9.4533, 6.3022], [1.57555, 11.02885, 7.87775], [0.0, 9.4533, 9.4533], [1.57555, 11.02885, 11.02885], [3.1511, 0.0, 0.0], [4.72665, 1.57555, 1.57555], [3.1511, 0.0, 3.1511], [4.72665, 1.57555, 4.72665], [3.1511, 0.0, 6.3022], [4.72665, 1.57555, 7.87775], [3.1511, 0.0, 9.4533], [4.72665, 1.57555, 11.02885], [3.1511, 3.1511, 0.0], [4.72665, 4.72665, 1.57555], [3.1511, 3.1511, 3.1511], [4.72665, 4.72665, 4.72665], [3.1511, 3.1511, 6.3022], [4.72665, 4.72665, 7.87775], [3.1511, 3.1511, 9.4533], [4.72665, 4.72665, 11.02885], [3.1511, 6.3022, 0.0], [4.72665, 7.87775, 1.57555], [3.1511, 6.3022, 3.1511], [4.72665, 7.87775, 4.72665], [3.1511, 6.3022, 6.3022], [4.72665, 7.87775, 7.87775], [3.1511, 6.3022, 9.4533], [4.72665, 7.87775, 11.02885], [3.1511, 9.4533, 0.0], [4.72665, 11.02885, 1.57555], [3.1511, 9.4533, 3.1511], [4.72665, 11.02885, 4.72665], [3.1511, 9.4533, 6.3022], [4.72665, 11.02885, 7.87775], [3.1511, 9.4533, 9.4533], [4.72665, 11.02885, 11.02885], [6.3022, 0.0, 0.0], [7.87775, 1.57555, 1.57555], [6.3022, 0.0, 3.1511], [7.87775, 1.57555, 4.72665], [6.3022, 0.0, 6.3022], [7.87775, 1.57555, 7.87775], [6.3022, 0.0, 9.4533], [7.87775, 1.57555, 11.02885], [6.3022, 3.1511, 0.0], [7.87775, 4.72665, 1.57555], [6.3022, 3.1511, 3.1511], [7.87775, 4.72665, 4.72665], [6.3022, 3.1511, 6.3022], [7.87775, 4.72665, 7.87775], [6.3022, 3.1511, 9.4533], [7.87775, 4.72665, 11.02885], [6.3022, 6.3022, 0.0], [7.87775, 7.87775, 1.57555], [6.3022, 6.3022, 3.1511], [7.87775, 7.87775, 4.72665], [6.3022, 6.3022, 6.3022], [7.87775, 7.87775, 7.87775], [6.3022, 6.3022, 9.4533], [7.87775, 7.87775, 11.02885], [6.3022, 9.4533, 0.0], [7.87775, 11.02885, 1.57555], [6.3022, 9.4533, 3.1511], [7.87775, 11.02885, 4.72665], [6.3022, 9.4533, 6.3022], [7.87775, 11.02885, 7.87775], [6.3022, 9.4533, 9.4533], [7.87775, 11.02885, 11.02885], [9.4533, 0.0, 0.0], [11.02885, 1.57555, 1.57555], [9.4533, 0.0, 3.1511], [11.02885, 1.57555, 4.72665], [9.4533, 0.0, 6.3022], [11.02885, 1.57555, 7.87775], [9.4533, 0.0, 9.4533], [11.02885, 1.57555, 11.02885], [9.4533, 3.1511, 0.0], [11.02885, 4.72665, 1.57555], [9.4533, 3.1511, 3.1511], [11.02885, 4.72665, 4.72665], [9.4533, 3.1511, 6.3022], [11.02885, 4.72665, 7.87775], [9.4533, 3.1511, 9.4533], [11.02885, 4.72665, 11.02885], [9.4533, 6.3022, 0.0], [11.02885, 7.87775, 1.57555], [9.4533, 6.3022, 3.1511], [11.02885, 7.87775, 4.72665], [9.4533, 6.3022, 6.3022], [11.02885, 7.87775, 7.87775], [9.4533, 6.3022, 9.4533], [11.02885, 7.87775, 11.02885], [9.4533, 9.4533, 0.0], [11.02885, 11.02885, 1.57555], [9.4533, 9.4533, 3.1511], [11.02885, 11.02885, 4.72665], [9.4533, 9.4533, 6.3022], [11.02885, 11.02885, 7.87775], [9.4533, 9.4533, 9.4533], [11.02885, 11.02885, 11.02885]]}}, {"cell": "grain with one K", "site": "in place of one Mo, 14 neighbours at 2.81–3.19 Å and the next at 4.47", "energy_from_the_grain_eV": 0.0, "k_mesh": [6, 6, 6], "energy_eV": -632420.4010676835, "stress_GPa": [[-0.7912, -0.0, -0.0], [-0.0, -0.7912, -0.0], [-0.0, -0.0, -0.7912]], "total_site_moment_bohr_magnetons": 0.0, "start_made_by": "relaxation in the learned potential PET-OMat", "start_angstrom": {"symbols": ["K", "Mo", "Mo", "Mo", "Mo", "Mo", "Mo", "Mo", "Mo", "Mo", "Mo", "Mo", "Mo", "Mo", "Mo", "Mo", "Mo", "Mo", "Mo", "Mo", "Mo", "Mo", "Mo", "Mo", "Mo", "Mo", "Mo", "Mo", "Mo", "Mo", "Mo", "Mo", "Mo", "Mo", "Mo", "Mo", "Mo", "Mo", "Mo", "Mo", "Mo", "Mo", "Mo", "Mo", "Mo", "Mo", "Mo", "Mo", "Mo", "Mo", "Mo", "Mo", "Mo", "Mo", "Mo", "Mo", "Mo", "Mo", "Mo", "Mo", "Mo", "Mo", "Mo", "Mo", "Mo", "Mo", "Mo", "Mo", "Mo", "Mo", "Mo", "Mo", "Mo", "Mo", "Mo", "Mo", "Mo", "Mo", "Mo", "Mo", "Mo", "Mo", "Mo", "Mo", "Mo", "Mo", "Mo", "Mo", "Mo", "Mo", "Mo", "Mo", "Mo", "Mo", "Mo", "Mo", "Mo", "Mo", "Mo", "Mo", "Mo", "Mo", "Mo", "Mo", "Mo", "Mo", "Mo", "Mo", "Mo", "Mo", "Mo", "Mo", "Mo", "Mo", "Mo", "Mo", "Mo", "Mo", "Mo", "Mo", "Mo", "Mo", "Mo", "Mo", "Mo", "Mo", "Mo", "Mo"], "cell": [[12.6044, 0.0, 0.0], [0.0, 12.6044, 0.0], [0.0, 0.0, 12.6044]], "positions": [[0.000457, 0.001355, 0.004553], [1.626938, 1.627836, 1.631033], [0.000457, 0.001355, 3.201717], [1.578191, 1.579089, 4.747232], [0.000457, 0.001355, 6.306753], [1.578191, 1.579089, 7.866273], [0.000457, 0.001355, 9.411789], [1.626938, 1.627836, 10.982472], [0.000457, 3.198519, 0.004553], [1.578191, 4.744035, 1.582286], [0.000457, 3.159099, 3.162296], [1.576701, 4.728276, 4.731473], [0.000457, 3.154063, 6.306753], [1.576701, 4.728276, 7.882032], [0.000457, 3.159099, 9.451209], [1.578191, 4.744035, 11.031219], [0.000457, 6.303555, 0.004553], [1.578191, 7.863076, 1.582286], [0.000457, 6.303555, 3.15726], [1.576701, 7.878835, 4.731473], [0.000457, 6.303555, 6.306753], [1.576701, 7.878835, 7.882032], [0.000457, 6.303555, 9.456245], [1.578191, 7.863076, 11.031219], [0.000457, 9.408591, 0.004553], [1.626938, 10.979275, 1.631033], [0.000457, 9.448012, 3.162296], [1.578191, 11.028022, 4.747232], [0.000457, 9.453048, 6.306753], [1.578191, 11.028022, 7.866273], [0.000457, 9.448012, 9.451209], [1.626938, 10.979275, 10.982472], [3.197621, 0.001355, 0.004553], [4.743137, 1.579089, 1.582286], [3.1582, 0.001355, 3.162296], [4.727377, 1.577599, 4.731473], [3.153164, 0.001355, 6.306753], [4.727377, 1.577599, 7.882032], [3.1582, 0.001355, 9.451209], [4.743137, 1.579089, 11.031219], [3.1582, 3.159099, 0.004553], [4.727377, 4.728276, 1.580797], [3.145124, 3.146022, 3.14922], [4.729437, 4.730336, 4.733533], [3.154178, 3.155076, 6.306753], [4.729437, 4.730336, 7.879973], [3.145124, 3.146022, 9.464286], [4.727377, 4.728276, 11.032709], [3.153164, 6.303555, 0.004553], [4.727377, 7.878835, 1.580797], [3.154178, 6.303555, 3.158274], [4.729437, 7.876775, 4.733533], [3.153625, 6.303555, 6.306753], [4.729437, 7.876775, 7.879973], [3.154178, 6.303555, 9.455232], [4.727377, 7.878835, 11.032709], [3.1582, 9.448012, 0.004553], [4.743137, 11.028022, 1.582286], [3.145124, 9.461088, 3.14922], [4.727377, 11.029512, 4.731473], [3.154178, 9.452035, 6.306753], [4.727377, 11.029512, 7.882032], [3.145124, 9.461088, 9.464286], [4.743137, 11.028022, 11.031219], [6.302657, 0.001355, 0.004553], [7.862178, 1.579089, 1.582286], [6.302657, 0.001355, 3.15726], [7.877937, 1.577599, 4.731473], [6.302657, 0.001355, 6.306753], [7.877937, 1.577599, 7.882032], [6.302657, 0.001355, 9.456245], [7.862178, 1.579089, 11.031219], [6.302657, 3.154063, 0.004553], [7.877937, 4.728276, 1.580797], [6.302657, 3.155076, 3.158274], [7.875877, 4.730336, 4.733533], [6.302657, 3.154523, 6.306753], [7.875877, 4.730336, 7.879973], [6.302657, 3.155076, 9.455232], [7.877937, 4.728276, 11.032709], [6.302657, 6.303555, 0.004553], [7.877937, 7.878835, 1.580797], [6.302657, 6.303555, 3.157721], [7.875877, 7.876775, 4.733533], [6.302657, 6.303555, 6.306753], [7.875877, 7.876775, 7.879973], [6.302657, 6.303555, 9.455785], [7.877937, 7.878835, 11.032709], [6.302657, 9.453048, 0.004553], [7.862178, 11.028022, 1.582286], [6.302657, 9.452035, 3.158274], [7.877937, 11.029512, 4.731473], [6.302657, 9.452587, 6.306753], [7.877937, 11.029512, 7.882032], [6.302657, 9.452035, 9.455232], [7.862178, 11.028022, 11.031219], [9.407693, 0.001355, 0.004553], [10.978376, 1.627836, 1.631033], [9.447114, 0.001355, 3.162296], [11.027124, 1.579089, 4.747232], [9.45215, 0.001355, 6.306753], [11.027124, 1.579089, 7.866273], [9.447114, 0.001355, 9.451209], [10.978376, 1.627836, 10.982472], [9.447114, 3.159099, 0.004553], [11.027124, 4.744035, 1.582286], [9.46019, 3.146022, 3.14922], [11.028613, 4.728276, 4.731473], [9.451136, 3.155076, 6.306753], [11.028613, 4.728276, 7.882032], [9.46019, 3.146022, 9.464286], [11.027124, 4.744035, 11.031219], [9.45215, 6.303555, 0.004553], [11.027124, 7.863076, 1.582286], [9.451136, 6.303555, 3.158274], [11.028613, 7.878835, 4.731473], [9.451689, 6.303555, 6.306753], [11.028613, 7.878835, 7.882032], [9.451136, 6.303555, 9.455232], [11.027124, 7.863076, 11.031219], [9.447114, 9.448012, 0.004553], [10.978376, 10.979275, 1.631033], [9.46019, 9.461088, 3.14922], [11.027124, 11.028022, 4.747232], [9.451136, 9.452035, 6.306753], [11.027124, 11.028022, 7.866273], [9.46019, 9.461088, 9.464286], [10.978376, 10.979275, 10.982472]]}, "relaxed_by_dft_angstrom": {"symbols": ["K", "Mo", "Mo", "Mo", "Mo", "Mo", "Mo", "Mo", "Mo", "Mo", "Mo", "Mo", "Mo", "Mo", "Mo", "Mo", "Mo", "Mo", "Mo", "Mo", "Mo", "Mo", "Mo", "Mo", "Mo", "Mo", "Mo", "Mo", "Mo", "Mo", "Mo", "Mo", "Mo", "Mo", "Mo", "Mo", "Mo", "Mo", "Mo", "Mo", "Mo", "Mo", "Mo", "Mo", "Mo", "Mo", "Mo", "Mo", "Mo", "Mo", "Mo", "Mo", "Mo", "Mo", "Mo", "Mo", "Mo", "Mo", "Mo", "Mo", "Mo", "Mo", "Mo", "Mo", "Mo", "Mo", "Mo", "Mo", "Mo", "Mo", "Mo", "Mo", "Mo", "Mo", "Mo", "Mo", "Mo", "Mo", "Mo", "Mo", "Mo", "Mo", "Mo", "Mo", "Mo", "Mo", "Mo", "Mo", "Mo", "Mo", "Mo", "Mo", "Mo", "Mo", "Mo", "Mo", "Mo", "Mo", "Mo", "Mo", "Mo", "Mo", "Mo", "Mo", "Mo", "Mo", "Mo", "Mo", "Mo", "Mo", "Mo", "Mo", "Mo", "Mo", "Mo", "Mo", "Mo", "Mo", "Mo", "Mo", "Mo", "Mo", "Mo", "Mo", "Mo", "Mo", "Mo", "Mo"], "cell": [[12.6044, 0.0, 0.0], [0.0, 12.6044, 0.0], [0.0, 0.0, 12.6044]], "positions": [[0.000457, 0.001355, 0.004553], [1.623374, 1.624272, 1.62747], [0.000457, 0.001355, 3.195791], [1.577209, 1.578107, 4.74662], [0.000457, 0.001355, 6.306753], [1.577209, 1.578107, 7.866886], [0.000457, 0.001355, 9.417715], [1.623374, 1.624272, 10.986036], [0.000457, 3.192593, 0.004553], [1.577209, 4.743422, 1.581305], [0.000457, 3.159669, 3.162866], [1.574944, 4.727746, 4.730944], [0.000457, 3.15638, 6.306753], [1.574944, 4.727746, 7.882562], [0.000457, 3.159669, 9.450639], [1.577209, 4.743422, 11.032201], [0.000457, 6.303555, 0.004553], [1.577209, 7.863688, 1.581305], [0.000457, 6.303555, 3.159577], [1.574944, 7.879364, 4.730944], [0.000457, 6.303555, 6.306753], [1.574944, 7.879364, 7.882562], [0.000457, 6.303555, 9.453928], [1.577209, 7.863688, 11.032201], [0.000457, 9.414517, 0.004553], [1.623374, 10.982838, 1.62747], [0.000457, 9.447442, 3.162866], [1.577209, 11.029003, 4.74662], [0.000457, 9.450731, 6.306753], [1.577209, 11.029003, 7.866886], [0.000457, 9.447442, 9.450639], [1.623374, 10.982838, 10.986036], [3.191695, 0.001355, 0.004553], [4.742524, 1.578107, 1.581305], [3.158771, 0.001355, 3.162866], [4.726848, 1.575842, 4.730944], [3.155482, 0.001355, 6.306753], [4.726848, 1.575842, 7.882562], [3.158771, 0.001355, 9.450639], [4.742524, 1.578107, 11.032201], [3.158771, 3.159669, 0.004553], [4.726848, 4.727746, 1.57904], [3.143532, 3.144431, 3.147628], [4.730013, 4.730911, 4.734108], [3.154269, 3.155167, 6.306753], [4.730013, 4.730911, 7.879397], [3.143532, 3.144431, 9.465878], [4.726848, 4.727746, 11.034466], [3.155482, 6.303555, 0.004553], [4.726848, 7.879364, 1.57904], [3.154269, 6.303555, 3.158365], [4.730013, 7.8762, 4.734108], [3.158298, 6.303555, 6.306753], [4.730013, 7.8762, 7.879397], [3.154269, 6.303555, 9.455141], [4.726848, 7.879364, 11.034466], [3.158771, 9.447442, 0.004553], [4.742524, 11.029003, 1.581305], [3.143532, 9.46268, 3.147628], [4.726848, 11.031268, 4.730944], [3.154269, 9.451943, 6.306753], [4.726848, 11.031268, 7.882562], [3.143532, 9.46268, 9.465878], [4.742524, 11.029003, 11.032201], [6.302657, 0.001355, 0.004553], [7.86279, 1.578107, 1.581305], [6.302657, 0.001355, 3.159577], [7.878466, 1.575842, 4.730944], [6.302657, 0.001355, 6.306753], [7.878466, 1.575842, 7.882562], [6.302657, 0.001355, 9.453928], [7.86279, 1.578107, 11.032201], [6.302657, 3.15638, 0.004553], [7.878466, 4.727746, 1.57904], [6.302657, 3.155167, 3.158365], [7.875301, 4.730911, 4.734108], [6.302657, 3.159197, 6.306753], [7.875301, 4.730911, 7.879397], [6.302657, 3.155167, 9.455141], [7.878466, 4.727746, 11.034466], [6.302657, 6.303555, 0.004553], [7.878466, 7.879364, 1.57904], [6.302657, 6.303555, 3.162394], [7.875301, 7.8762, 4.734108], [6.302657, 6.303555, 6.306753], [7.875301, 7.8762, 7.879397], [6.302657, 6.303555, 9.451112], [7.878466, 7.879364, 11.034466], [6.302657, 9.450731, 0.004553], [7.86279, 11.029003, 1.581305], [6.302657, 9.451943, 3.158365], [7.878466, 11.031268, 4.730944], [6.302657, 9.447914, 6.306753], [7.878466, 11.031268, 7.882562], [6.302657, 9.451943, 9.455141], [7.86279, 11.029003, 11.032201], [9.413619, 0.001355, 0.004553], [10.98194, 1.624272, 1.62747], [9.446543, 0.001355, 3.162866], [11.028105, 1.578107, 4.74662], [9.449833, 0.001355, 6.306753], [11.028105, 1.578107, 7.866886], [9.446543, 0.001355, 9.450639], [10.98194, 1.624272, 10.986036], [9.446543, 3.159669, 0.004553], [11.028105, 4.743422, 1.581305], [9.461782, 3.144431, 3.147628], [11.03037, 4.727746, 4.730944], [9.451045, 3.155167, 6.306753], [11.03037, 4.727746, 7.882562], [9.461782, 3.144431, 9.465878], [11.028105, 4.743422, 11.032201], [9.449833, 6.303555, 0.004553], [11.028105, 7.863688, 1.581305], [9.451045, 6.303555, 3.158365], [11.03037, 7.879364, 4.730944], [9.447016, 6.303555, 6.306753], [11.03037, 7.879364, 7.882562], [9.451045, 6.303555, 9.455141], [11.028105, 7.863688, 11.032201], [9.446543, 9.447442, 0.004553], [10.98194, 10.982838, 1.62747], [9.461782, 9.46268, 3.147628], [11.028105, 11.029003, 4.74662], [9.451045, 9.451943, 6.306753], [11.028105, 11.029003, 7.866886], [9.461782, 9.46268, 9.465878], [10.98194, 10.982838, 10.986036]]}}, {"cell": "clean Σ3(111) tilt boundary", "k_mesh": [5, 5, 2], "energy_eV": -476871.49597638065, "stress_GPa": [[2.1327, -0.0106, -0.0031], [-0.0106, 2.119, -0.0477], [-0.0031, -0.0477, 0.9486]], "total_site_moment_bohr_magnetons": 0.0, "start_made_by": "relaxation in the learned potential PET-OMat", "start_angstrom": {"symbols": ["Mo", "Mo", "Mo", "Mo", "Mo", "Mo", "Mo", "Mo", "Mo", "Mo", "Mo", "Mo", "Mo", "Mo", "Mo", "Mo", "Mo", "Mo", "Mo", "Mo", "Mo", "Mo", "Mo", "Mo", "Mo", "Mo", "Mo", "Mo", "Mo", "Mo", "Mo", "Mo", "Mo", "Mo", "Mo", "Mo", "Mo", "Mo", "Mo", "Mo", "Mo", "Mo", "Mo", "Mo", "Mo", "Mo", "Mo", "Mo", "Mo", "Mo", "Mo", "Mo", "Mo", "Mo", "Mo", "Mo", "Mo", "Mo", "Mo", "Mo", "Mo", "Mo", "Mo", "Mo", "Mo", "Mo", "Mo", "Mo", "Mo", "Mo", "Mo", "Mo", "Mo", "Mo", "Mo", "Mo", "Mo", "Mo", "Mo", "Mo", "Mo", "Mo", "Mo", "Mo", "Mo", "Mo", "Mo", "Mo", "Mo", "Mo", "Mo", "Mo", "Mo", "Mo", "Mo", "Mo"], "cell": [[8.912657, 0.0, 0.0], [4.456328, 7.718587, 0.0], [-1.931076, 0.771859, 22.430559]], "positions": [[-0.902626, 1.562331, 17.290466], [1.399694, 2.72393, 18.512611], [3.628939, 4.012371, 19.229863], [-0.82497, 1.433999, 20.139424], [1.400977, 2.724007, 21.103054], [3.631038, 4.007791, 21.969558], [1.105023, 0.664023, 0.485486], [3.335085, 1.947806, 1.35199], [5.561031, 3.237814, 2.315621], [1.107122, 0.659443, 3.225182], [3.336367, 1.947883, 3.942433], [5.638687, 3.109482, 5.164578], [1.254547, 2.976905, 16.066221], [5.712955, 8.122096, 15.34456], [3.481143, 1.694458, 14.435229], [1.254851, 2.977047, 13.47698], [5.709964, 8.125701, 12.613772], [3.482292, 1.692371, 11.679407], [1.25377, 2.979443, 10.775637], [1.254262, 0.405406, 9.841272], [3.48121, 1.694767, 8.978065], [1.254918, 2.977355, 8.019815], [1.25127, 0.409011, 7.110484], [3.481514, 1.694908, 6.388823], [1.325538, 5.421625, 17.290466], [3.627858, 6.583223, 18.512611], [5.857103, 7.871664, 19.229863], [1.403195, 5.293293, 20.139424], [3.629141, 6.5833, 21.103054], [5.859202, 7.867084, 21.969558], [3.333187, 4.523316, 0.485486], [5.563249, 5.8071, 1.35199], [7.789195, 7.097108, 2.315621], [3.335286, 4.518736, 3.225182], [5.564531, 5.807177, 3.942433], [7.866851, 6.968776, 5.164578], [3.482712, 6.836199, 16.066221], [3.484791, 4.262803, 15.34456], [5.709307, 5.553752, 14.435229], [3.483015, 6.83634, 13.47698], [3.4818, 4.266408, 12.613772], [5.710456, 5.551664, 11.679407], [3.481934, 6.838736, 10.775637], [3.482426, 4.264699, 9.841272], [5.709375, 5.55406, 8.978065], [3.483082, 6.836649, 8.019815], [3.479435, 4.268304, 7.110484], [5.709678, 5.554202, 6.388823], [3.553702, 1.562331, 17.290466], [5.856023, 2.72393, 18.512611], [8.085267, 4.012371, 19.229863], [3.631359, 1.433999, 20.139424], [5.857305, 2.724007, 21.103054], [8.087367, 4.007791, 21.969558], [5.561351, 0.664023, 0.485486], [7.791413, 1.947806, 1.35199], [10.017359, 3.237814, 2.315621], [5.56345, 0.659443, 3.225182], [7.792695, 1.947883, 3.942433], [10.095016, 3.109482, 5.164578], [5.710876, 2.976905, 16.066221], [10.169283, 8.122096, 15.34456], [7.937472, 1.694458, 14.435229], [5.711179, 2.977047, 13.47698], [10.166292, 8.125701, 12.613772], [7.93862, 1.692371, 11.679407], [5.710098, 2.979443, 10.775637], [5.71059, 0.405406, 9.841272], [7.937539, 1.694767, 8.978065], [5.711246, 2.977355, 8.019815], [5.707599, 0.409011, 7.110484], [7.937842, 1.694908, 6.388823], [5.781867, 5.421625, 17.290466], [8.084187, 6.583223, 18.512611], [10.313432, 7.871664, 19.229863], [5.859523, 5.293293, 20.139424], [8.085469, 6.5833, 21.103054], [10.315531, 7.867084, 21.969558], [7.789516, 4.523316, 0.485486], [10.019577, 5.8071, 1.35199], [12.245523, 7.097108, 2.315621], [7.791615, 4.518736, 3.225182], [10.020859, 5.807177, 3.942433], [12.32318, 6.968776, 5.164578], [7.93904, 6.836199, 16.066221], [7.941119, 4.262803, 15.34456], [10.165636, 5.553752, 14.435229], [7.939343, 6.83634, 13.47698], [7.938128, 4.266408, 12.613772], [10.166784, 5.551664, 11.679407], [7.938262, 6.838736, 10.775637], [7.938754, 4.264699, 9.841272], [10.165703, 5.55406, 8.978065], [7.93941, 6.836649, 8.019815], [7.935763, 4.268304, 7.110484], [10.166006, 5.554202, 6.388823]]}, "relaxed_by_dft_angstrom": {"symbols": ["Mo", "Mo", "Mo", "Mo", "Mo", "Mo", "Mo", "Mo", "Mo", "Mo", "Mo", "Mo", "Mo", "Mo", "Mo", "Mo", "Mo", "Mo", "Mo", "Mo", "Mo", "Mo", "Mo", "Mo", "Mo", "Mo", "Mo", "Mo", "Mo", "Mo", "Mo", "Mo", "Mo", "Mo", "Mo", "Mo", "Mo", "Mo", "Mo", "Mo", "Mo", "Mo", "Mo", "Mo", "Mo", "Mo", "Mo", "Mo", "Mo", "Mo", "Mo", "Mo", "Mo", "Mo", "Mo", "Mo", "Mo", "Mo", "Mo", "Mo", "Mo", "Mo", "Mo", "Mo", "Mo", "Mo", "Mo", "Mo", "Mo", "Mo", "Mo", "Mo", "Mo", "Mo", "Mo", "Mo", "Mo", "Mo", "Mo", "Mo", "Mo", "Mo", "Mo", "Mo", "Mo", "Mo", "Mo", "Mo", "Mo", "Mo", "Mo", "Mo", "Mo", "Mo", "Mo", "Mo"], "cell": [[8.912657, 0.0, 0.0], [4.456328, 7.718587, 0.0], [-1.931076, 0.771859, 22.430559]], "positions": [[-0.900266, 1.562659, 17.299248], [1.403379, 2.722577, 18.505559], [3.626514, 4.017454, 19.21225], [-0.82319, 1.432791, 20.157596], [1.39836, 2.728034, 21.085466], [3.630454, 4.008203, 21.99138], [1.105607, 0.66361, 0.463664], [3.337702, 1.943779, 1.369579], [5.559251, 3.239023, 2.297448], [1.109548, 0.654359, 3.242795], [3.332682, 1.949237, 3.949485], [5.636327, 3.109155, 5.155797], [1.253321, 2.978602, 16.075356], [5.714002, 8.118224, 15.353528], [3.479322, 1.69687, 14.428457], [1.25583, 2.973703, 13.498294], [5.709014, 8.126909, 12.601157], [3.481327, 1.693572, 11.690782], [1.254734, 2.978241, 10.764262], [1.255211, 0.404198, 9.853887], [3.480231, 1.69811, 8.95675], [1.256739, 2.974943, 8.026587], [1.250223, 0.412883, 7.101516], [3.48274, 1.693211, 6.379689], [1.327898, 5.421952, 17.299248], [3.631543, 6.58187, 18.505559], [5.854678, 7.876748, 19.21225], [1.404974, 5.292084, 20.157596], [3.626524, 6.587328, 21.085466], [5.858618, 7.867497, 21.99138], [3.333771, 4.522904, 0.463664], [5.565866, 5.803073, 1.369579], [7.787415, 7.098316, 2.297448], [3.337712, 4.513653, 3.242795], [5.560846, 5.80853, 3.949485], [7.864491, 6.968448, 5.155797], [3.481485, 6.837896, 16.075356], [3.485838, 4.258931, 15.353528], [5.707486, 5.556164, 14.428457], [3.483994, 6.832996, 13.498294], [3.48085, 4.267615, 12.601157], [5.709491, 5.552866, 11.690782], [3.482898, 6.837535, 10.764262], [3.483375, 4.263492, 9.853887], [5.708395, 5.557404, 8.95675], [3.484903, 6.834237, 8.026587], [3.478387, 4.272176, 7.101516], [5.710904, 5.552505, 6.379689], [3.556062, 1.562659, 17.299248], [5.859707, 2.722577, 18.505559], [8.082842, 4.017454, 19.21225], [3.633139, 1.432791, 20.157596], [5.854688, 2.728034, 21.085466], [8.086783, 4.008203, 21.99138], [5.561936, 0.66361, 0.463664], [7.79403, 1.943779, 1.369579], [10.01558, 3.239023, 2.297448], [5.565876, 0.654359, 3.242795], [7.789011, 1.949237, 3.949485], [10.092656, 3.109155, 5.155797], [5.70965, 2.978602, 16.075356], [10.17033, 8.118224, 15.353528], [7.935651, 1.69687, 14.428457], [5.712159, 2.973703, 13.498294], [10.165342, 8.126909, 12.601157], [7.937656, 1.693572, 11.690782], [5.711063, 2.978241, 10.764262], [5.71154, 0.404198, 9.853887], [7.936559, 1.69811, 8.95675], [5.713068, 2.974943, 8.026587], [5.706552, 0.412883, 7.101516], [7.939069, 1.693211, 6.379689], [5.784226, 5.421952, 17.299248], [8.087871, 6.58187, 18.505559], [10.311006, 7.876748, 19.21225], [5.861303, 5.292084, 20.157596], [8.082852, 6.587328, 21.085466], [10.314947, 7.867497, 21.99138], [7.7901, 4.522904, 0.463664], [10.022194, 5.803073, 1.369579], [12.243744, 7.098316, 2.297448], [7.79404, 4.513653, 3.242795], [10.017175, 5.80853, 3.949485], [12.32082, 6.968448, 5.155797], [7.937814, 6.837896, 16.075356], [7.942166, 4.258931, 15.353528], [10.163815, 5.556164, 14.428457], [7.940323, 6.832996, 13.498294], [7.937178, 4.267615, 12.601157], [10.16582, 5.552866, 11.690782], [7.939227, 6.837535, 10.764262], [7.939704, 4.263492, 9.853887], [10.164723, 5.557404, 8.95675], [7.941232, 6.834237, 8.026587], [7.934716, 4.272176, 7.101516], [10.167233, 5.552505, 6.379689]]}}, {"cell": "Σ3(111) tilt boundary with one K", "site": "in place of one Mo, 0.0 Å from site 3, 14 neighbours at 2.90–3.35 Å and the next at 4.45", "energy_from_the_grain_eV": -1.996, "k_mesh": [5, 5, 2], "energy_eV": -473441.6807238335, "stress_GPa": [[0.6143, 0.0007, 0.1106], [0.0007, 0.6059, -0.2089], [0.1106, -0.2089, -1.4095]], "total_site_moment_bohr_magnetons": 0.0, "start_made_by": "relaxation in the learned potential PET-OMat", "start_angstrom": {"symbols": ["Mo", "Mo", "Mo", "Mo", "Mo", "Mo", "Mo", "Mo", "Mo", "Mo", "Mo", "Mo", "Mo", "Mo", "Mo", "Mo", "Mo", "Mo", "Mo", "Mo", "Mo", "Mo", "Mo", "Mo", "Mo", "Mo", "Mo", "Mo", "Mo", "Mo", "Mo", "Mo", "Mo", "Mo", "Mo", "Mo", "Mo", "Mo", "Mo", "Mo", "Mo", "Mo", "Mo", "Mo", "Mo", "Mo", "Mo", "Mo", "K", "Mo", "Mo", "Mo", "Mo", "Mo", "Mo", "Mo", "Mo", "Mo", "Mo", "Mo", "Mo", "Mo", "Mo", "Mo", "Mo", "Mo", "Mo", "Mo", "Mo", "Mo", "Mo", "Mo", "Mo", "Mo", "Mo", "Mo", "Mo", "Mo", "Mo", "Mo", "Mo", "Mo", "Mo", "Mo", "Mo", "Mo", "Mo", "Mo", "Mo", "Mo", "Mo", "Mo", "Mo", "Mo", "Mo", "Mo"], "cell": [[8.912657, 0.0, 0.0], [4.456328, 7.718587, 0.0], [-1.931076, 0.771859, 22.430559]], "positions": [[-0.900575, 1.526204, 17.298867], [1.312697, 2.79834, 18.57851], [3.617144, 4.0779, 19.287295], [-0.837607, 1.437457, 20.218939], [1.371971, 2.765702, 21.116076], [3.617989, 4.042269, 22.039781], [1.093978, 0.688768, 0.498361], [3.325188, 1.972177, 1.39918], [5.548019, 3.261379, 2.323511], [1.098659, 0.680275, 3.271864], [3.320341, 1.977861, 3.966926], [5.636403, 3.114919, 5.164536], [1.181329, 3.007728, 16.062974], [5.698901, 8.091482, 15.291416], [3.489384, 1.682872, 14.316529], [1.252245, 2.96545, 13.480999], [5.716964, 8.105723, 12.56395], [3.492879, 1.676135, 11.683992], [1.265164, 2.961673, 10.7471], [1.270636, 0.389733, 9.83952], [3.490965, 1.682938, 8.943524], [1.26736, 2.95935, 8.01819], [1.260161, 0.398858, 7.09275], [3.494015, 1.678351, 6.384301], [1.364547, 5.449069, 17.302415], [3.614058, 6.622421, 18.52012], [5.822325, 7.887468, 19.285392], [1.414488, 5.338332, 20.218044], [3.612639, 6.617278, 21.121101], [5.841598, 7.893989, 22.04029], [3.324755, 4.552708, 0.498822], [5.554014, 5.831046, 1.402784], [7.780507, 7.128412, 2.323453], [3.327071, 4.540582, 3.271141], [5.549881, 5.836281, 3.96774], [7.864046, 6.972479, 5.165356], [3.500112, 6.809968, 16.073374], [3.495886, 4.262977, 15.298286], [5.697385, 5.548328, 14.377832], [3.496389, 6.813172, 13.471591], [3.493272, 4.254512, 12.564367], [5.719038, 5.536667, 11.666882], [3.494659, 6.820128, 10.739616], [3.49493, 4.242157, 9.840055], [5.719165, 5.541261, 8.945327], [3.495933, 6.818018, 8.018271], [3.488574, 4.258306, 7.092041], [5.721755, 5.538279, 6.382848], [3.557249, 1.569504, 17.299189], [5.928887, 2.801875, 18.55309], [8.067846, 4.051593, 19.212312], [3.623897, 1.458812, 20.280649], [5.857248, 2.765661, 21.115998], [8.074633, 4.037585, 22.023732], [5.549942, 0.691786, 0.481308], [7.78329, 1.972065, 1.397011], [10.003928, 3.266982, 2.323156], [5.555056, 0.680511, 3.278969], [7.779784, 1.977563, 3.966287], [10.092764, 3.114163, 5.1648], [5.807574, 3.008007, 16.037341], [10.2118, 8.087472, 15.287549], [7.950067, 1.647372, 14.377158], [5.73905, 2.964762, 13.477954], [10.181948, 8.105841, 12.564385], [7.949818, 1.672118, 11.665782], [5.724295, 2.961588, 10.74589], [5.719295, 0.389681, 9.839276], [7.947827, 1.682318, 8.945415], [5.724921, 2.959471, 8.018526], [5.71726, 0.398593, 7.0927], [7.949723, 1.67856, 6.381876], [5.74777, 5.448339, 17.306997], [8.073866, 6.516231, 18.528807], [10.314041, 7.894843, 19.277523], [5.822862, 5.338007, 20.220981], [8.070861, 6.598008, 21.11318], [10.307476, 7.893589, 22.039202], [7.775059, 4.553199, 0.499764], [10.010579, 5.829979, 1.395643], [12.227739, 7.128607, 2.322859], [7.783182, 4.540434, 3.270602], [10.006549, 5.834883, 3.96612], [12.3211, 6.973056, 5.165307], [7.950028, 6.727024, 16.012824], [7.95773, 4.237765, 15.360451], [10.201906, 5.548421, 14.378437], [7.952288, 6.799219, 13.477246], [7.950162, 4.248658, 12.57935], [10.180519, 5.536696, 11.666294], [7.951062, 6.818556, 10.744295], [7.951487, 4.246224, 9.839015], [10.176107, 5.540977, 8.945222], [7.952504, 6.817149, 8.019104], [7.945018, 4.257927, 7.093104], [10.177976, 5.538117, 6.381995]]}, "relaxed_by_dft_angstrom": {"symbols": ["Mo", "Mo", "Mo", "Mo", "Mo", "Mo", "Mo", "Mo", "Mo", "Mo", "Mo", "Mo", "Mo", "Mo", "Mo", "Mo", "Mo", "Mo", "Mo", "Mo", "Mo", "Mo", "Mo", "Mo", "Mo", "Mo", "Mo", "Mo", "Mo", "Mo", "Mo", "Mo", "Mo", "Mo", "Mo", "Mo", "Mo", "Mo", "Mo", "Mo", "Mo", "Mo", "Mo", "Mo", "Mo", "Mo", "Mo", "Mo", "K", "Mo", "Mo", "Mo", "Mo", "Mo", "Mo", "Mo", "Mo", "Mo", "Mo", "Mo", "Mo", "Mo", "Mo", "Mo", "Mo", "Mo", "Mo", "Mo", "Mo", "Mo", "Mo", "Mo", "Mo", "Mo", "Mo", "Mo", "Mo", "Mo", "Mo", "Mo", "Mo", "Mo", "Mo", "Mo", "Mo", "Mo", "Mo", "Mo", "Mo", "Mo", "Mo", "Mo", "Mo", "Mo", "Mo", "Mo"], "cell": [[8.912657, 0.0, 0.0], [4.456328, 7.718587, 0.0], [-1.931076, 0.771859, 22.430559]], "positions": [[-0.899965, 1.510046, 17.292457], [1.286346, 2.830989, 18.597814], [3.6091, 4.081412, 19.316322], [-0.84905, 1.445821, 20.228239], [1.363907, 2.780101, 21.142267], [3.608517, 4.056281, 22.04503], [1.084344, 0.703721, 0.519569], [3.31831, 1.985323, 1.411365], [5.540195, 3.270959, 2.334349], [1.090687, 0.690984, 3.288843], [3.311292, 1.99194, 3.974233], [5.635385, 3.11925, 5.165581], [1.171567, 2.995961, 16.050765], [5.712331, 8.08144, 15.274632], [3.498802, 1.666794, 14.332137], [1.260472, 2.952784, 13.460161], [5.727706, 8.092113, 12.556899], [3.501283, 1.662909, 11.67345], [1.271418, 2.949926, 10.73691], [1.280749, 0.379644, 9.831727], [3.496587, 1.672299, 8.932756], [1.272057, 2.949656, 8.00606], [1.26335, 0.389045, 7.072521], [3.502044, 1.667885, 6.379948], [1.380045, 5.458411, 17.303915], [3.604016, 6.63438, 18.526263], [5.820054, 7.903518, 19.310294], [1.40716, 5.360696, 20.230912], [3.60536, 6.633479, 21.135664], [5.833701, 7.911837, 22.044805], [3.317007, 4.571822, 0.51979], [5.546962, 5.844927, 1.406902], [7.776291, 7.145397, 2.336305], [3.319073, 4.551935, 3.287516], [5.545297, 5.846155, 3.971238], [7.861436, 6.973744, 5.167214], [3.505676, 6.798325, 16.066479], [3.502781, 4.247344, 15.284913], [5.698805, 5.535417, 14.36496], [3.505629, 6.800003, 13.45961], [3.502091, 4.238342, 12.557211], [5.726498, 5.523158, 11.649621], [3.501452, 6.809101, 10.737582], [3.502009, 4.227031, 9.831521], [5.723982, 5.531533, 8.933627], [3.501834, 6.807462, 8.016032], [3.491923, 4.249305, 7.072427], [5.72625, 5.529812, 6.379633], [3.553944, 1.56984, 17.294229], [5.928685, 2.837373, 18.571178], [8.061632, 4.061035, 19.256919], [3.614233, 1.474281, 20.259255], [5.85131, 2.781168, 21.139445], [8.065594, 4.053474, 22.03736], [5.541204, 0.708222, 0.491792], [7.77507, 1.985543, 1.409091], [9.997297, 3.281138, 2.333175], [5.547111, 0.692357, 3.304009], [7.776656, 1.992564, 3.972593], [10.090628, 3.118363, 5.163447], [5.836247, 2.989566, 16.021522], [10.209894, 8.078926, 15.266974], [7.960799, 1.630811, 14.358216], [5.747803, 2.952865, 13.456165], [10.188001, 8.09275, 12.555958], [7.958575, 1.657359, 11.648413], [5.731636, 2.950178, 10.734115], [5.72367, 0.379541, 9.832752], [7.954291, 1.671202, 8.93563], [5.73122, 2.949661, 8.010101], [5.720332, 0.388895, 7.076988], [7.951639, 1.666496, 6.379238], [5.734005, 5.457738, 17.316997], [8.05757, 6.515257, 18.544961], [10.303346, 7.907782, 19.301709], [5.81252, 5.357204, 20.234696], [8.062745, 6.610648, 21.135536], [10.298019, 7.910812, 22.043885], [7.764822, 4.571174, 0.520473], [10.003085, 5.845455, 1.40737], [12.217306, 7.145442, 2.336661], [7.777032, 4.551414, 3.287493], [10.00024, 5.843811, 3.972936], [12.321942, 6.974232, 5.16631], [7.966507, 6.692788, 15.995841], [7.962299, 4.225991, 15.322486], [10.216906, 5.531505, 14.361921], [7.960497, 6.784903, 13.453242], [7.957676, 4.235309, 12.564229], [10.190436, 5.523189, 11.648919], [7.957768, 6.806316, 10.731953], [7.959094, 4.234106, 9.828432], [10.183067, 5.53018, 8.936065], [7.958238, 6.806993, 8.01125], [7.948242, 4.248721, 7.07987], [10.18361, 5.532176, 6.380643]]}}, {"cell": "Σ3(111) tilt boundary with one K", "site": "in place of one Mo, 0.6 Å from site 2, 9 neighbours at 2.73–3.08 Å and the next at 3.36", "energy_from_the_grain_eV": -1.839, "k_mesh": [5, 5, 2], "energy_eV": -473441.57070215757, "stress_GPa": [[0.6109, 0.0044, 0.2264], [0.0044, 0.6128, -0.4217], [0.2264, -0.4217, -0.5527]], "total_site_moment_bohr_magnetons": 0.0, "start_made_by": "relaxation in the learned potential PET-OMat", "start_angstrom": {"symbols": ["Mo", "Mo", "Mo", "Mo", "Mo", "Mo", "Mo", "Mo", "Mo", "Mo", "Mo", "Mo", "Mo", "Mo", "Mo", "Mo", "Mo", "Mo", "Mo", "Mo", "Mo", "Mo", "Mo", "Mo", "Mo", "Mo", "Mo", "Mo", "Mo", "Mo", "Mo", "Mo", "Mo", "Mo", "Mo", "Mo", "Mo", "Mo", "Mo", "Mo", "Mo", "Mo", "Mo", "Mo", "Mo", "Mo", "Mo", "Mo", "Mo", "Mo", "Mo", "Mo", "Mo", "Mo", "Mo", "Mo", "Mo", "Mo", "Mo", "Mo", "Mo", "Mo", "Mo", "Mo", "Mo", "Mo", "Mo", "Mo", "Mo", "Mo", "Mo", "Mo", "Mo", "Mo", "Mo", "Mo", "Mo", "Mo", "Mo", "Mo", "Mo", "K", "Mo", "Mo", "Mo", "Mo", "Mo", "Mo", "Mo", "Mo", "Mo", "Mo", "Mo", "Mo", "Mo", "Mo"], "cell": [[8.912657, 0.0, 0.0], [4.456328, 7.718587, 0.0], [-1.931076, 0.771859, 22.430559]], "positions": [[-0.895654, 1.563123, 17.29458], [1.433029, 2.696449, 18.494142], [3.657805, 3.990293, 19.199902], [-0.794106, 1.400514, 20.140372], [1.432137, 2.695736, 21.070246], [3.660776, 3.970931, 21.978847], [1.1346, 0.621192, 0.420345], [3.373846, 1.908858, 1.360648], [5.541154, 3.166376, 2.258338], [1.161725, 0.619759, 3.195577], [3.374951, 1.901779, 3.968887], [5.536071, 3.03778, 5.210859], [1.230586, 3.00583, 16.076471], [5.691494, 8.144785, 15.361796], [3.453848, 1.727479, 14.434482], [1.230871, 3.005086, 13.505215], [5.681259, 8.15961, 12.610813], [3.453106, 1.729475, 11.70301], [1.226939, 3.014678, 10.779169], [1.21743, 0.439841, 9.868167], [3.449862, 1.737419, 8.97317], [1.229466, 3.015657, 8.069045], [1.202078, 0.45225, 7.124394], [3.445799, 1.743425, 6.40979], [1.331472, 5.419691, 17.293866], [3.672762, 6.549606, 18.496097], [5.886127, 7.850179, 19.199945], [1.437872, 5.266217, 20.140632], [3.658886, 6.555462, 21.065954], [5.894081, 7.838893, 21.979402], [3.371047, 4.495391, 0.422491], [5.610699, 5.760191, 1.349508], [7.826735, 7.120213, 2.259121], [3.378524, 4.462085, 3.204636], [5.485501, 5.838694, 3.957621], [7.868915, 7.098738, 5.201373], [3.4561, 6.866108, 16.079545], [3.464391, 4.28752, 15.360921], [5.682443, 5.587012, 14.436671], [3.45831, 6.865302, 13.504775], [3.454497, 4.302935, 12.611002], [5.681315, 5.58893, 11.704923], [3.452927, 6.876512, 10.773876], [3.452859, 4.312768, 9.869638], [5.675302, 5.599539, 8.975038], [3.448118, 6.885076, 8.009809], [3.444275, 4.331159, 7.12952], [5.690018, 5.584559, 6.403628], [3.559077, 1.562692, 17.294808], [5.889746, 2.706634, 18.493184], [8.11447, 3.990499, 19.200978], [3.670119, 1.400164, 20.139471], [5.888738, 2.694959, 21.062279], [8.127327, 3.971073, 21.97905], [5.607696, 0.621161, 0.418499], [7.830451, 1.916659, 1.344572], [10.11689, 3.163025, 2.258664], [5.592247, 0.621392, 3.189572], [7.825627, 1.759513, 3.933816], [10.195412, 3.041514, 5.214779], [5.685977, 3.004142, 16.074583], [10.14815, 8.146145, 15.360375], [7.911263, 1.727255, 14.435136], [5.686164, 3.005285, 13.504336], [10.139349, 8.160148, 12.609784], [7.909541, 1.729521, 11.703632], [5.680336, 3.014455, 10.778245], [5.687483, 0.440157, 9.866731], [7.905339, 1.739498, 8.968974], [5.673855, 3.015659, 8.065064], [5.690726, 0.450157, 7.118335], [7.907416, 1.787426, 6.388113], [5.790808, 5.418264, 17.296607], [8.107813, 6.550111, 18.493881], [10.342427, 7.849877, 19.17975], [5.89477, 5.261276, 20.175976], [8.117841, 6.555109, 21.063888], [10.350564, 7.83264, 21.973141], [7.827639, 4.487856, 0.436105], [10.051049, 5.760627, 1.348471], [12.285312, 7.053831, 2.214424], [7.848445, 4.446937, 3.821302], [10.179343, 5.84672, 3.951342], [12.31688, 6.984517, 5.074081], [7.916659, 6.866425, 16.076202], [7.920131, 4.286802, 15.361014], [10.139131, 5.586148, 14.434944], [7.914757, 6.865826, 13.504704], [7.909957, 4.301752, 12.612391], [10.13755, 5.58876, 11.70456], [7.910074, 6.877383, 10.777481], [7.908733, 4.304599, 9.877048], [10.134428, 5.599097, 8.972662], [7.907723, 6.884979, 8.058691], [7.900457, 4.321683, 7.164139], [10.109065, 5.575727, 6.396876]]}, "relaxed_by_dft_angstrom": {"symbols": ["Mo", "Mo", "Mo", "Mo", "Mo", "Mo", "Mo", "Mo", "Mo", "Mo", "Mo", "Mo", "Mo", "Mo", "Mo", "Mo", "Mo", "Mo", "Mo", "Mo", "Mo", "Mo", "Mo", "Mo", "Mo", "Mo", "Mo", "Mo", "Mo", "Mo", "Mo", "Mo", "Mo", "Mo", "Mo", "Mo", "Mo", "Mo", "Mo", "Mo", "Mo", "Mo", "Mo", "Mo", "Mo", "Mo", "Mo", "Mo", "Mo", "Mo", "Mo", "Mo", "Mo", "Mo", "Mo", "Mo", "Mo", "Mo", "Mo", "Mo", "Mo", "Mo", "Mo", "Mo", "Mo", "Mo", "Mo", "Mo", "Mo", "Mo", "Mo", "Mo", "Mo", "Mo", "Mo", "Mo", "Mo", "Mo", "Mo", "Mo", "Mo", "K", "Mo", "Mo", "Mo", "Mo", "Mo", "Mo", "Mo", "Mo", "Mo", "Mo", "Mo", "Mo", "Mo", "Mo"], "cell": [[8.912657, 0.0, 0.0], [4.456328, 7.718587, 0.0], [-1.931076, 0.771859, 22.430559]], "positions": [[-0.894658, 1.563081, 17.291795], [1.434345, 2.682947, 18.488019], [3.659327, 3.974648, 19.193003], [-0.792348, 1.386347, 20.124912], [1.437721, 2.681315, 21.063574], [3.66351, 3.953927, 21.959592], [1.13821, 0.605468, 0.418644], [3.37589, 1.896894, 1.335022], [5.55067, 3.147654, 2.253183], [1.169751, 0.615819, 3.152394], [3.384456, 1.883027, 3.966697], [5.533962, 3.0465, 5.202135], [1.230308, 3.015077, 16.077455], [5.689701, 8.152635, 15.371885], [3.449143, 1.738534, 14.436302], [1.228667, 3.014733, 13.513331], [5.675753, 8.169701, 12.619962], [3.448822, 1.740151, 11.705706], [1.223348, 3.026504, 10.792219], [1.206064, 0.449958, 9.874604], [3.445304, 1.748355, 8.989396], [1.227817, 3.029441, 8.083358], [1.20333, 0.460435, 7.145763], [3.443886, 1.754416, 6.42369], [1.331112, 5.422768, 17.287329], [3.680623, 6.536365, 18.490624], [5.891808, 7.841687, 19.195745], [1.442099, 5.256721, 20.123479], [3.661799, 6.541985, 21.055151], [5.900103, 7.826578, 21.959679], [3.376265, 4.482142, 0.420133], [5.624328, 5.742167, 1.3314], [7.834404, 7.103204, 2.252679], [3.379457, 4.439173, 3.161328], [5.471758, 5.828345, 3.96299], [7.867155, 7.093899, 5.199014], [3.448231, 6.876311, 16.082043], [3.465117, 4.296213, 15.369871], [5.680033, 5.59682, 14.448465], [3.45606, 6.874496, 13.508088], [3.450881, 4.31491, 12.619318], [5.678983, 5.599372, 11.714432], [3.447494, 6.888731, 10.789592], [3.447291, 4.332831, 9.876847], [5.672386, 5.609616, 8.993363], [3.443016, 6.89903, 7.992529], [3.443894, 4.338807, 7.149542], [5.700819, 5.592983, 6.419376], [3.557821, 1.564258, 17.286499], [5.895394, 2.702097, 18.489681], [8.121867, 3.976471, 19.197379], [3.676336, 1.386145, 20.121513], [5.892798, 2.681081, 21.056059], [8.134933, 3.955131, 21.960007], [5.614742, 0.605339, 0.417665], [7.83446, 1.922253, 1.3359], [10.119558, 3.14702, 2.254733], [5.590626, 0.614737, 3.146864], [7.835427, 1.721819, 3.957154], [10.202339, 3.04497, 5.206439], [5.680887, 3.004743, 16.075781], [10.148145, 8.155062, 15.360924], [7.909136, 1.738999, 14.442666], [5.682362, 3.015722, 13.510897], [10.135955, 8.170817, 12.619252], [7.905649, 1.741854, 11.713491], [5.673003, 3.025883, 10.791195], [5.68781, 0.450415, 9.872325], [7.902276, 1.75065, 8.991291], [5.666439, 3.0314, 8.080454], [5.6848, 0.460163, 7.143612], [7.901808, 1.821161, 6.423595], [5.791491, 5.416087, 17.308796], [8.103238, 6.532569, 18.48756], [10.346273, 7.837564, 19.160485], [5.898254, 5.247117, 20.166677], [8.12348, 6.541929, 21.055355], [10.355252, 7.818966, 21.958644], [7.831923, 4.472834, 0.439476], [10.042102, 5.740789, 1.333157], [12.291286, 7.03938, 2.200184], [7.846332, 4.446306, 3.801756], [10.206956, 5.833086, 3.961626], [12.313236, 6.989672, 5.000772], [7.92014, 6.880573, 16.07665], [7.916902, 4.295706, 15.372903], [10.134926, 5.594475, 14.440301], [7.910883, 6.875359, 13.511423], [7.904341, 4.312567, 12.619525], [10.131819, 5.59923, 11.713645], [7.905103, 6.89212, 10.791728], [7.903839, 4.317143, 9.885966], [10.129964, 5.608169, 8.992443], [7.901671, 6.899197, 8.075823], [7.897199, 4.331285, 7.19435], [10.087927, 5.58415, 6.420636]]}}, {"cell": "clean Σ5(310) tilt boundary", "k_mesh": [4, 3, 2], "energy_eV": -536478.7036538422, "stress_GPa": [[3.341, 0.0, -0.0], [0.0, 1.9473, -0.0], [-0.0, -0.0, 0.4191]], "total_site_moment_bohr_magnetons": 0.0, "start_made_by": "relaxation in the learned potential PET-OMat", "start_angstrom": {"symbols": ["Mo", "Mo", "Mo", "Mo", "Mo", "Mo", "Mo", "Mo", "Mo", "Mo", "Mo", "Mo", "Mo", "Mo", "Mo", "Mo", "Mo", "Mo", "Mo", "Mo", "Mo", "Mo", "Mo", "Mo", "Mo", "Mo", "Mo", "Mo", "Mo", "Mo", "Mo", "Mo", "Mo", "Mo", "Mo", "Mo", "Mo", "Mo", "Mo", "Mo", "Mo", "Mo", "Mo", "Mo", "Mo", "Mo", "Mo", "Mo", "Mo", "Mo", "Mo", "Mo", "Mo", "Mo", "Mo", "Mo", "Mo", "Mo", "Mo", "Mo", "Mo", "Mo", "Mo", "Mo", "Mo", "Mo", "Mo", "Mo", "Mo", "Mo", "Mo", "Mo", "Mo", "Mo", "Mo", "Mo", "Mo", "Mo", "Mo", "Mo", "Mo", "Mo", "Mo", "Mo", "Mo", "Mo", "Mo", "Mo", "Mo", "Mo", "Mo", "Mo", "Mo", "Mo", "Mo", "Mo", "Mo", "Mo", "Mo", "Mo", "Mo", "Mo", "Mo", "Mo", "Mo", "Mo", "Mo", "Mo"], "cell": [[9.4533, 0.0, 0.0], [0.0, 9.964653, 0.0], [0.0, 0.0, 18.447028]], "positions": [[1.595761, 3.231498, 14.533209], [3.253524, 1.236072, 15.439747], [3.229547, 4.246029, 16.446156], [1.664673, 2.236497, 17.459469], [0.089123, 0.262707, 18.42249], [3.229547, 3.235501, 0.988775], [1.677974, 1.263132, 1.995184], [1.595761, 4.250032, 2.901722], [3.5426, 2.213315, 4.105708], [1.96705, 0.285889, 13.329222], [2.338338, 3.231498, 12.125236], [0.680576, 1.236072, 11.218698], [3.855652, 4.246029, 10.212289], [2.269427, 2.236497, 9.198976], [0.693877, 0.262707, 8.235955], [3.855652, 3.235501, 7.222642], [2.256126, 1.263132, 6.216233], [2.338338, 4.250032, 5.309695], [3.171311, 8.213825, 14.533209], [4.829074, 6.218399, 15.439747], [4.805097, 9.228356, 16.446156], [3.240223, 7.218823, 17.459469], [1.664673, 5.245033, 18.42249], [4.805097, 8.217828, 0.988775], [3.253524, 6.245458, 1.995184], [3.171311, 9.232358, 2.901722], [5.11815, 7.195641, 4.105708], [3.5426, 5.268216, 13.329222], [3.913888, 8.213825, 12.125236], [2.256126, 6.218399, 11.218698], [5.431202, 9.228356, 10.212289], [3.844977, 7.218823, 9.198976], [2.269427, 5.245033, 8.235955], [5.431202, 8.217828, 7.222642], [3.831676, 6.245458, 6.216233], [3.913888, 9.232358, 5.309695], [4.746861, 3.231498, 14.533209], [6.404624, 1.236072, 15.439747], [6.380647, 4.246029, 16.446156], [4.815773, 2.236497, 17.459469], [3.240223, 0.262707, 18.42249], [6.380647, 3.235501, 0.988775], [4.829074, 1.263132, 1.995184], [4.746861, 4.250032, 2.901722], [6.6937, 2.213315, 4.105708], [5.11815, 0.285889, 13.329222], [5.489438, 3.231498, 12.125236], [3.831676, 1.236072, 11.218698], [7.006752, 4.246029, 10.212289], [5.420527, 2.236497, 9.198976], [3.844977, 0.262707, 8.235955], [7.006752, 3.235501, 7.222642], [5.407226, 1.263132, 6.216233], [5.489438, 4.250032, 5.309695], [6.322411, 8.213825, 14.533209], [7.980174, 6.218399, 15.439747], [7.956197, 9.228356, 16.446156], [6.391323, 7.218823, 17.459469], [4.815773, 5.245033, 18.42249], [7.956197, 8.217828, 0.988775], [6.404624, 6.245458, 1.995184], [6.322411, 9.232358, 2.901722], [8.26925, 7.195641, 4.105708], [6.6937, 5.268216, 13.329222], [7.064988, 8.213825, 12.125236], [5.407226, 6.218399, 11.218698], [8.582302, 9.228356, 10.212289], [6.996077, 7.218823, 9.198976], [5.420527, 5.245033, 8.235955], [8.582302, 8.217828, 7.222642], [6.982776, 6.245458, 6.216233], [7.064988, 9.232358, 5.309695], [7.897961, 3.231498, 14.533209], [0.102424, 1.236072, 15.439747], [0.078447, 4.246029, 16.446156], [7.966873, 2.236497, 17.459469], [6.391323, 0.262707, 18.42249], [0.078447, 3.235501, 0.988775], [7.980174, 1.263132, 1.995184], [7.897961, 4.250032, 2.901722], [0.3915, 2.213315, 4.105708], [8.26925, 0.285889, 13.329222], [8.640538, 3.231498, 12.125236], [6.982776, 1.236072, 11.218698], [0.704552, 4.246029, 10.212289], [8.571627, 2.236497, 9.198976], [6.996077, 0.262707, 8.235955], [0.704552, 3.235501, 7.222642], [8.558326, 1.263132, 6.216233], [8.640538, 4.250032, 5.309695], [0.020211, 8.213825, 14.533209], [1.677974, 6.218399, 15.439747], [1.653997, 9.228356, 16.446156], [0.089123, 7.218823, 17.459469], [7.966873, 5.245033, 18.42249], [1.653997, 8.217828, 0.988775], [0.102424, 6.245458, 1.995184], [0.020211, 9.232358, 2.901722], [1.96705, 7.195641, 4.105708], [0.3915, 5.268216, 13.329222], [0.762788, 8.213825, 12.125236], [8.558326, 6.218399, 11.218698], [2.280102, 9.228356, 10.212289], [0.693877, 7.218823, 9.198976], [8.571627, 5.245033, 8.235955], [2.280102, 8.217828, 7.222642], [0.680576, 6.245458, 6.216233], [0.762788, 9.232358, 5.309695]]}, "relaxed_by_dft_angstrom": {"symbols": ["Mo", "Mo", "Mo", "Mo", "Mo", "Mo", "Mo", "Mo", "Mo", "Mo", "Mo", "Mo", "Mo", "Mo", "Mo", "Mo", "Mo", "Mo", "Mo", "Mo", "Mo", "Mo", "Mo", "Mo", "Mo", "Mo", "Mo", "Mo", "Mo", "Mo", "Mo", "Mo", "Mo", "Mo", "Mo", "Mo", "Mo", "Mo", "Mo", "Mo", "Mo", "Mo", "Mo", "Mo", "Mo", "Mo", "Mo", "Mo", "Mo", "Mo", "Mo", "Mo", "Mo", "Mo", "Mo", "Mo", "Mo", "Mo", "Mo", "Mo", "Mo", "Mo", "Mo", "Mo", "Mo", "Mo", "Mo", "Mo", "Mo", "Mo", "Mo", "Mo", "Mo", "Mo", "Mo", "Mo", "Mo", "Mo", "Mo", "Mo", "Mo", "Mo", "Mo", "Mo", "Mo", "Mo", "Mo", "Mo", "Mo", "Mo", "Mo", "Mo", "Mo", "Mo", "Mo", "Mo", "Mo", "Mo", "Mo", "Mo", "Mo", "Mo", "Mo", "Mo", "Mo", "Mo", "Mo", "Mo"], "cell": [[9.4533, 0.0, 0.0], [0.0, 9.964653, 0.0], [0.0, 0.0, 18.447028]], "positions": [[1.545399, 3.231397, 14.525687], [3.215386, 1.236383, 15.444027], [3.210681, 4.246553, 16.451432], [1.638104, 2.239576, 17.453276], [0.062554, 0.259628, 18.428683], [3.210681, 3.234977, 0.983498], [1.639836, 1.262821, 1.990903], [1.545399, 4.250133, 2.909244], [3.5426, 2.216938, 4.105708], [1.96705, 0.282266, 13.329222], [2.388701, 3.231397, 12.132758], [0.718713, 1.236383, 11.214417], [3.874518, 4.246553, 10.207012], [2.295996, 2.239576, 9.205169], [0.720446, 0.259628, 8.229762], [3.874518, 3.234977, 7.227918], [2.294263, 1.262821, 6.220513], [2.388701, 4.250133, 5.302173], [3.120949, 8.213724, 14.525687], [4.790936, 6.218709, 15.444027], [4.786231, 9.22888, 16.451432], [3.213654, 7.221902, 17.453276], [1.638104, 5.241955, 18.428683], [4.786231, 8.217304, 0.983498], [3.215386, 6.245147, 1.990903], [3.120949, 9.23246, 2.909244], [5.11815, 7.199264, 4.105708], [3.5426, 5.264593, 13.329222], [3.964251, 8.213724, 12.132758], [2.294263, 6.218709, 11.214417], [5.450068, 9.22888, 10.207012], [3.871546, 7.221902, 9.205169], [2.295996, 5.241955, 8.229762], [5.450068, 8.217304, 7.227918], [3.869813, 6.245147, 6.220513], [3.964251, 9.23246, 5.302173], [4.696499, 3.231397, 14.525687], [6.366486, 1.236383, 15.444027], [6.361781, 4.246553, 16.451432], [4.789204, 2.239576, 17.453276], [3.213654, 0.259628, 18.428683], [6.361781, 3.234977, 0.983498], [4.790936, 1.262821, 1.990903], [4.696499, 4.250133, 2.909244], [6.6937, 2.216938, 4.105708], [5.11815, 0.282266, 13.329222], [5.539801, 3.231397, 12.132758], [3.869813, 1.236383, 11.214417], [7.025618, 4.246553, 10.207012], [5.447096, 2.239576, 9.205169], [3.871546, 0.259628, 8.229762], [7.025618, 3.234977, 7.227918], [5.445363, 1.262821, 6.220513], [5.539801, 4.250133, 5.302173], [6.272049, 8.213724, 14.525687], [7.942036, 6.218709, 15.444027], [7.937331, 9.22888, 16.451432], [6.364754, 7.221902, 17.453276], [4.789204, 5.241955, 18.428683], [7.937331, 8.217304, 0.983498], [6.366486, 6.245147, 1.990903], [6.272049, 9.23246, 2.909244], [8.26925, 7.199264, 4.105708], [6.6937, 5.264593, 13.329222], [7.115351, 8.213724, 12.132758], [5.445363, 6.218709, 11.214417], [8.601168, 9.22888, 10.207012], [7.022646, 7.221902, 9.205169], [5.447096, 5.241955, 8.229762], [8.601168, 8.217304, 7.227918], [7.020913, 6.245147, 6.220513], [7.115351, 9.23246, 5.302173], [7.847599, 3.231397, 14.525687], [0.064286, 1.236383, 15.444027], [0.059581, 4.246553, 16.451432], [7.940304, 2.239576, 17.453276], [6.364754, 0.259628, 18.428683], [0.059581, 3.234977, 0.983498], [7.942036, 1.262821, 1.990903], [7.847599, 4.250133, 2.909244], [0.3915, 2.216938, 4.105708], [8.26925, 0.282266, 13.329222], [8.690901, 3.231397, 12.132758], [7.020913, 1.236383, 11.214417], [0.723418, 4.246553, 10.207012], [8.598196, 2.239576, 9.205169], [7.022646, 0.259628, 8.229762], [0.723418, 3.234977, 7.227918], [8.596463, 1.262821, 6.220513], [8.690901, 4.250133, 5.302173], [-0.030151, 8.213724, 14.525687], [1.639836, 6.218709, 15.444027], [1.635131, 9.22888, 16.451432], [0.062554, 7.221902, 17.453276], [7.940304, 5.241955, 18.428683], [1.635131, 8.217304, 0.983498], [0.064286, 6.245147, 1.990903], [-0.030151, 9.23246, 2.909244], [1.96705, 7.199264, 4.105708], [0.3915, 5.264593, 13.329222], [0.813151, 8.213724, 12.132758], [8.596463, 6.218709, 11.214417], [2.298968, 9.22888, 10.207012], [0.720446, 7.221902, 9.205169], [8.598196, 5.241955, 8.229762], [2.298968, 8.217304, 7.227918], [0.718713, 6.245147, 6.220513], [0.813151, 9.23246, 5.302173]]}}, {"cell": "Σ5(310) tilt boundary with one K", "site": "in place of one Mo, 0.2 Å from site 1, 14 neighbours at 2.70–3.41 Å and the next at 4.01", "energy_from_the_grain_eV": -1.615, "k_mesh": [4, 3, 2], "energy_eV": -533048.5557128877, "stress_GPa": [[2.3271, -0.0, -0.1429], [-0.0, 0.8316, -0.0], [-0.1429, -0.0, -1.0237]], "total_site_moment_bohr_magnetons": 0.0, "start_made_by": "relaxation in the learned potential PET-OMat", "start_angstrom": {"symbols": ["Mo", "Mo", "Mo", "Mo", "Mo", "Mo", "Mo", "Mo", "Mo", "Mo", "Mo", "Mo", "Mo", "Mo", "Mo", "Mo", "Mo", "Mo", "Mo", "Mo", "Mo", "Mo", "Mo", "Mo", "Mo", "Mo", "Mo", "Mo", "Mo", "Mo", "Mo", "Mo", "Mo", "Mo", "Mo", "Mo", "Mo", "Mo", "Mo", "Mo", "Mo", "Mo", "Mo", "Mo", "K", "Mo", "Mo", "Mo", "Mo", "Mo", "Mo", "Mo", "Mo", "Mo", "Mo", "Mo", "Mo", "Mo", "Mo", "Mo", "Mo", "Mo", "Mo", "Mo", "Mo", "Mo", "Mo", "Mo", "Mo", "Mo", "Mo", "Mo", "Mo", "Mo", "Mo", "Mo", "Mo", "Mo", "Mo", "Mo", "Mo", "Mo", "Mo", "Mo", "Mo", "Mo", "Mo", "Mo", "Mo", "Mo", "Mo", "Mo", "Mo", "Mo", "Mo", "Mo", "Mo", "Mo", "Mo", "Mo", "Mo", "Mo", "Mo", "Mo", "Mo", "Mo", "Mo", "Mo"], "cell": [[9.4533, 0.0, 0.0], [0.0, 9.964653, 0.0], [0.0, 0.0, 18.447028]], "positions": [[1.543906, 3.238059, 14.526724], [3.212068, 1.240349, 15.446603], [3.205657, 4.256173, 16.445368], [1.632747, 2.246982, 17.450424], [0.051706, 0.267467, 18.428346], [3.20424, 3.245833, 0.971514], [1.621224, 1.272984, 1.991227], [1.550072, 4.264786, 2.906122], [3.466718, 2.248269, 4.087279], [1.968191, 0.293036, 13.334998], [2.392477, 3.238059, 12.143271], [0.724314, 1.240349, 11.223391], [3.880131, 4.255913, 10.223381], [2.303636, 2.246982, 9.219571], [0.730474, 0.265301, 8.232515], [3.87601, 3.248865, 7.250376], [2.315158, 1.272984, 6.231739], [2.386311, 4.264786, 5.316845], [3.117766, 8.221761, 14.531799], [4.788469, 6.226149, 15.440227], [4.781656, 9.233971, 16.450381], [3.2082, 7.229716, 17.45247], [1.635165, 5.249354, 18.426026], [4.78219, 8.198917, 0.97512], [3.212901, 6.243284, 1.992928], [3.113516, 9.230372, 2.920483], [5.106421, 7.178447, 4.10259], [3.541565, 5.275293, 13.333024], [3.96405, 8.22081, 12.13887], [2.296238, 6.225428, 11.225461], [5.456307, 9.233447, 10.222984], [3.873222, 7.232708, 9.217108], [2.301218, 5.249354, 8.243969], [5.453557, 8.197899, 7.251164], [3.87492, 6.252492, 6.235083], [3.996517, 9.250092, 5.301417], [4.687887, 3.237998, 14.52299], [6.365212, 1.242813, 15.432494], [6.357433, 4.254417, 16.439214], [4.784097, 2.250702, 17.424223], [3.205909, 0.265301, 18.43748], [6.352437, 3.248724, 0.938953], [4.726577, 1.238665, 1.908046], [4.660742, 4.272561, 2.912821], [6.694841, 2.006714, 4.111484], [5.116237, 0.285369, 13.332768], [5.544694, 3.239606, 12.152011], [3.870465, 1.241221, 11.227068], [7.032248, 4.254417, 10.230781], [5.454443, 2.254703, 9.259287], [3.884677, 0.267467, 8.241649], [7.037245, 3.248724, 7.284014], [5.438426, 1.249488, 6.390985], [5.483267, 4.316813, 5.362255], [6.26874, 8.218277, 14.525656], [7.944378, 6.227799, 15.438427], [7.933374, 9.233447, 16.447011], [6.362187, 7.221708, 17.443461], [4.78324, 5.245697, 18.415045], [7.936124, 8.197899, 0.971803], [6.364171, 6.227376, 1.97909], [6.263191, 9.13766, 2.877683], [8.283261, 7.178447, 4.120377], [6.694841, 5.276045, 13.334998], [7.120943, 8.218277, 12.144339], [5.445304, 6.227799, 11.231567], [8.608025, 9.233971, 10.219614], [7.027497, 7.221708, 9.226534], [5.451385, 5.244991, 8.262975], [8.607492, 8.198917, 7.247847], [7.025511, 6.227376, 6.243877], [7.126492, 9.13766, 5.345284], [7.844989, 3.239606, 14.517984], [0.065917, 1.241221, 15.442926], [0.05625, 4.255913, 16.446614], [7.93524, 2.254703, 17.410708], [6.352888, 0.257679, 18.403025], [0.060371, 3.248865, 0.972591], [7.951256, 1.249488, 1.831981], [7.906416, 4.316813, 2.860712], [0.469664, 2.248269, 4.135688], [8.273446, 0.285369, 13.337228], [8.701796, 3.237998, 12.147005], [7.02447, 1.242813, 11.2375], [0.730724, 4.256173, 10.224627], [8.605586, 2.250702, 9.245772], [7.036795, 0.257679, 8.26697], [0.732141, 3.245833, 7.251453], [8.663105, 1.238665, 6.31492], [8.728941, 4.272561, 5.310146], [-0.027667, 8.22081, 14.531125], [1.640144, 6.225428, 15.444533], [1.632716, 9.232559, 16.439437], [0.063161, 7.232708, 17.452887], [7.938298, 5.244991, 18.40702], [1.631741, 8.236787, 0.98347], [0.061462, 6.252492, 1.987883], [-0.060134, 9.250092, 2.92155], [1.968191, 7.203555, 4.111484], [0.394817, 5.275293, 13.336971], [0.818617, 8.221761, 12.138196], [8.601213, 6.226149, 11.229767], [2.303665, 9.232559, 10.230558], [0.728183, 7.229716, 9.217525], [8.606444, 5.245697, 8.25495], [2.30464, 8.236787, 7.239497], [0.723481, 6.243284, 6.230038], [0.822867, 9.230372, 5.302484]]}, "relaxed_by_dft_angstrom": {"symbols": ["Mo", "Mo", "Mo", "Mo", "Mo", "Mo", "Mo", "Mo", "Mo", "Mo", "Mo", "Mo", "Mo", "Mo", "Mo", "Mo", "Mo", "Mo", "Mo", "Mo", "Mo", "Mo", "Mo", "Mo", "Mo", "Mo", "Mo", "Mo", "Mo", "Mo", "Mo", "Mo", "Mo", "Mo", "Mo", "Mo", "Mo", "Mo", "Mo", "Mo", "Mo", "Mo", "Mo", "Mo", "K", "Mo", "Mo", "Mo", "Mo", "Mo", "Mo", "Mo", "Mo", "Mo", "Mo", "Mo", "Mo", "Mo", "Mo", "Mo", "Mo", "Mo", "Mo", "Mo", "Mo", "Mo", "Mo", "Mo", "Mo", "Mo", "Mo", "Mo", "Mo", "Mo", "Mo", "Mo", "Mo", "Mo", "Mo", "Mo", "Mo", "Mo", "Mo", "Mo", "Mo", "Mo", "Mo", "Mo", "Mo", "Mo", "Mo", "Mo", "Mo", "Mo", "Mo", "Mo", "Mo", "Mo", "Mo", "Mo", "Mo", "Mo", "Mo", "Mo", "Mo", "Mo", "Mo", "Mo"], "cell": [[9.4533, 0.0, 0.0], [0.0, 9.964653, 0.0], [0.0, 0.0, 18.447028]], "positions": [[1.53427, 3.236085, 14.521843], [3.210436, 1.235864, 15.449921], [3.195287, 4.25331, 16.442612], [1.622053, 2.247963, 17.449262], [0.042497, 0.268127, 18.430561], [3.188699, 3.241959, 0.970701], [1.622949, 1.278491, 1.991319], [1.537776, 4.26554, 2.907856], [3.451309, 2.233876, 4.086453], [1.968191, 0.294673, 13.334997], [2.402112, 3.236085, 12.148152], [0.725946, 1.235864, 11.220074], [3.88867, 4.252938, 10.225141], [2.31433, 2.247963, 9.220733], [0.737768, 0.263518, 8.235206], [3.898489, 3.245361, 7.242496], [2.313433, 1.278491, 6.231648], [2.398607, 4.26554, 5.315111], [3.105301, 8.222271, 14.528985], [4.784807, 6.224347, 15.440525], [4.774333, 9.231597, 16.447912], [3.198884, 7.227723, 17.452757], [1.624627, 5.242334, 18.426642], [4.775661, 8.196601, 0.976018], [3.206923, 6.241633, 1.987465], [3.120635, 9.233115, 2.91872], [5.096794, 7.203255, 4.100014], [3.543177, 5.274293, 13.333432], [3.973442, 8.220324, 12.141582], [2.299852, 6.221237, 11.225874], [5.466359, 9.232533, 10.224865], [3.882598, 7.22952, 9.214147], [2.311756, 5.242334, 8.243353], [5.461641, 8.199418, 7.246641], [3.886103, 6.243965, 6.230517], [3.988831, 9.26674, 5.299777], [4.678289, 3.236315, 14.51914], [6.364044, 1.241729, 15.4308], [6.348978, 4.253074, 16.43769], [4.777827, 2.251596, 17.426458], [3.198615, 0.263518, 18.434789], [6.330043, 3.246496, 0.954644], [4.737418, 1.24661, 1.909159], [4.652147, 4.277561, 2.920161], [6.694841, 2.019093, 4.111483], [5.116296, 0.285202, 13.330593], [5.552996, 3.240062, 12.154649], [3.871029, 1.237521, 11.222798], [7.040704, 4.253074, 10.232305], [5.467014, 2.255552, 9.254068], [3.893885, 0.268127, 8.239434], [7.05964, 3.246496, 7.268323], [5.452153, 1.246138, 6.379768], [5.49933, 4.328327, 5.352069], [6.25963, 8.217202, 14.522975], [7.941775, 6.22585, 15.439994], [7.923323, 9.232533, 16.445129], [6.353588, 7.220581, 17.44262], [4.776116, 5.244767, 18.414696], [7.928042, 8.199418, 0.976326], [6.358072, 6.232836, 1.987385], [6.264259, 9.149289, 2.873084], [8.292889, 7.203255, 4.122953], [6.694841, 5.271609, 13.334997], [7.130052, 8.217202, 12.14702], [5.447907, 6.22585, 11.230001], [8.61535, 9.231597, 10.222083], [7.036094, 7.220581, 9.227375], [5.460333, 5.243754, 8.261143], [8.614021, 8.196601, 7.246949], [7.03161, 6.232836, 6.235581], [7.125424, 9.149289, 5.349883], [7.836686, 3.240062, 14.515345], [0.065353, 1.237521, 15.447197], [0.047713, 4.252938, 16.444854], [7.922668, 2.255552, 17.415927], [6.349375, 0.253621, 18.401215], [0.037894, 3.245361, 0.980471], [7.93753, 1.246138, 1.843199], [7.890353, 4.328327, 2.870898], [0.485074, 2.233876, 4.136514], [8.273386, 0.285202, 13.339401], [8.711393, 3.236315, 12.150855], [7.025638, 1.241729, 11.239195], [0.741096, 4.25331, 10.227383], [8.611855, 2.251596, 9.243537], [7.040307, 0.253621, 8.26878], [0.747683, 3.241959, 7.252266], [8.652264, 1.24661, 6.313808], [8.737536, 4.277561, 5.302806], [-0.03706, 8.220324, 14.528412], [1.636531, 6.221237, 15.444121], [1.623839, 9.23008, 16.438293], [0.053784, 7.22952, 17.455848], [7.929349, 5.243754, 18.408852], [1.621709, 8.229654, 0.989449], [0.05028, 6.243965, 1.99245], [-0.052449, 9.26674, 2.92319], [1.968191, 7.207933, 4.111483], [0.393205, 5.274293, 13.336563], [0.831082, 8.222271, 12.14101], [8.604875, 6.224347, 11.22947], [2.312543, 9.23008, 10.231702], [0.737498, 7.227723, 9.217238], [8.613567, 5.244767, 8.255299], [2.314673, 8.229654, 7.233518], [0.729459, 6.241633, 6.235502], [0.815748, 9.233115, 5.304246]]}}, {"cell": "Σ5(310) tilt boundary with one K", "site": "in place of one Mo, 0.3 Å from site 2, with like sites only 2.54 Å apart, 13 neighbours at 2.48–3.35 Å and the next at 3.66", "energy_from_the_grain_eV": -1.309, "k_mesh": [4, 3, 2], "energy_eV": -533048.2562711864, "stress_GPa": [[2.4239, -0.1526, 0.2909], [-0.1526, 1.0132, 0.5239], [0.2909, 0.5239, -0.8736]], "total_site_moment_bohr_magnetons": 0.0, "start_made_by": "relaxation in the learned potential PET-OMat", "start_angstrom": {"symbols": ["Mo", "Mo", "Mo", "Mo", "Mo", "Mo", "Mo", "Mo", "Mo", "Mo", "Mo", "Mo", "Mo", "Mo", "Mo", "Mo", "Mo", "Mo", "Mo", "Mo", "Mo", "Mo", "Mo", "Mo", "Mo", "Mo", "Mo", "Mo", "Mo", "Mo", "Mo", "Mo", "Mo", "Mo", "Mo", "Mo", "Mo", "Mo", "Mo", "Mo", "Mo", "Mo", "Mo", "Mo", "Mo", "Mo", "Mo", "Mo", "Mo", "Mo", "Mo", "Mo", "Mo", "Mo", "Mo", "Mo", "Mo", "Mo", "Mo", "Mo", "Mo", "K", "Mo", "Mo", "Mo", "Mo", "Mo", "Mo", "Mo", "Mo", "Mo", "Mo", "Mo", "Mo", "Mo", "Mo", "Mo", "Mo", "Mo", "Mo", "Mo", "Mo", "Mo", "Mo", "Mo", "Mo", "Mo", "Mo", "Mo", "Mo", "Mo", "Mo", "Mo", "Mo", "Mo", "Mo", "Mo", "Mo", "Mo", "Mo", "Mo", "Mo", "Mo", "Mo", "Mo", "Mo", "Mo", "Mo"], "cell": [[9.4533, 0.0, 0.0], [0.0, 9.964653, 0.0], [0.0, 0.0, 18.447028]], "positions": [[1.554821, 3.251474, 14.526558], [3.22211, 1.263708, 15.427022], [3.216877, 4.28188, 16.449235], [1.647314, 2.272145, 17.438912], [0.072214, 0.298547, 18.407347], [3.223229, 3.264167, 0.97226], [1.654582, 1.301889, 1.971508], [1.555873, 4.270942, 2.913515], [3.562401, 2.17515, 4.106724], [1.967366, 0.287323, 13.327431], [2.388786, 3.221702, 12.139447], [0.713937, 1.220203, 11.215528], [3.869655, 4.225504, 10.218861], [2.287904, 2.213538, 9.209887], [0.713149, 0.235004, 8.233509], [3.859422, 3.197661, 7.2446], [2.279764, 1.226481, 6.209004], [2.383841, 4.210684, 5.309062], [3.129055, 8.232627, 14.535266], [4.796035, 6.245047, 15.44314], [4.793715, 9.265168, 16.428937], [3.226986, 7.254084, 17.459363], [1.645831, 5.290223, 18.420548], [4.771828, 8.24042, 0.9285], [3.235506, 6.267044, 1.994957], [3.053894, 9.249386, 2.920133], [5.105533, 6.978311, 4.200929], [3.541258, 5.274842, 13.33487], [3.962909, 8.205587, 12.146434], [2.285133, 6.205209, 11.21776], [5.444613, 9.212002, 10.223551], [3.863688, 7.198938, 9.230749], [2.287648, 5.210659, 8.246251], [5.434567, 8.183717, 7.271587], [3.858805, 6.208118, 6.260171], [3.906293, 9.159194, 5.3432], [4.70298, 3.259062, 14.517944], [6.373455, 1.262638, 15.433391], [6.370128, 4.279102, 16.441991], [4.797264, 2.282571, 17.410582], [3.221099, 0.292375, 18.407607], [6.376758, 3.283734, 0.963437], [4.755011, 1.367607, 1.874851], [4.70621, 4.275137, 2.916749], [6.722964, 2.36338, 4.121799], [5.118135, 0.289703, 13.324961], [5.539642, 3.221031, 12.136811], [3.861376, 1.223204, 11.217658], [7.024536, 4.224521, 10.220449], [5.440142, 2.213322, 9.21271], [3.863286, 0.234274, 8.242599], [7.019694, 3.19399, 7.253045], [5.429743, 1.233372, 6.216858], [5.506728, 4.216324, 5.338279], [6.279342, 8.234158, 14.524631], [7.944699, 6.245723, 15.442449], [7.94391, 9.2654, 16.431793], [6.375738, 7.259213, 17.443177], [4.800274, 5.262982, 18.424849], [7.972731, 8.247933, 0.94271], [6.376115, 6.277719, 1.965257], [6.23037, 9.427461, 3.130847], [8.34392, 7.128992, 4.174316], [6.696249, 5.271266, 13.329986], [7.117166, 8.202933, 12.141985], [5.435399, 6.204857, 11.22839], [8.59952, 9.208308, 10.218119], [7.018063, 7.192751, 9.233264], [5.443078, 5.210027, 8.254546], [8.587797, 8.185288, 7.257004], [7.014566, 6.182353, 6.25027], [7.081854, 9.142611, 5.485186], [7.857974, 3.256726, 14.519566], [0.070178, 1.263163, 15.426367], [0.069484, 4.282274, 16.449931], [7.952702, 2.282197, 17.420546], [6.377277, 0.298459, 18.406553], [0.073792, 3.266216, 0.978968], [8.014625, 1.381076, 1.93019], [7.863391, 4.316296, 2.909409], [0.406951, 2.19839, 4.112139], [8.272856, 0.283306, 13.326963], [8.692739, 3.216063, 12.136094], [7.015003, 1.223874, 11.226133], [0.720884, 4.222264, 10.21426], [8.591844, 2.213383, 9.210838], [7.015525, 0.237954, 8.265167], [0.714643, 3.200645, 7.232168], [8.576622, 1.222902, 6.219643], [8.681835, 4.224108, 5.32092], [-0.019413, 8.23008, 14.537045], [1.644745, 6.240658, 15.422041], [1.642707, 9.257658, 16.450702], [0.066785, 7.259024, 17.463672], [7.944881, 5.268806, 18.421893], [1.651961, 8.247846, 0.976957], [0.080231, 6.273997, 1.985351], [0.057213, 9.261316, 2.865859], [1.979431, 7.171015, 4.123147], [0.394236, 5.268407, 13.334367], [0.815161, 8.203502, 12.146215], [8.590383, 6.202744, 11.224743], [2.293257, 9.210099, 10.218823], [0.719664, 7.193574, 9.229392], [8.595744, 5.214067, 8.245006], [2.278816, 8.188764, 7.245139], [0.714784, 6.20704, 6.233868], [0.778368, 9.197029, 5.304815]]}, "relaxed_by_dft_angstrom": {"symbols": ["Mo", "Mo", "Mo", "Mo", "Mo", "Mo", "Mo", "Mo", "Mo", "Mo", "Mo", "Mo", "Mo", "Mo", "Mo", "Mo", "Mo", "Mo", "Mo", "Mo", "Mo", "Mo", "Mo", "Mo", "Mo", "Mo", "Mo", "Mo", "Mo", "Mo", "Mo", "Mo", "Mo", "Mo", "Mo", "Mo", "Mo", "Mo", "Mo", "Mo", "Mo", "Mo", "Mo", "Mo", "Mo", "Mo", "Mo", "Mo", "Mo", "Mo", "Mo", "Mo", "Mo", "Mo", "Mo", "Mo", "Mo", "Mo", "Mo", "Mo", "Mo", "K", "Mo", "Mo", "Mo", "Mo", "Mo", "Mo", "Mo", "Mo", "Mo", "Mo", "Mo", "Mo", "Mo", "Mo", "Mo", "Mo", "Mo", "Mo", "Mo", "Mo", "Mo", "Mo", "Mo", "Mo", "Mo", "Mo", "Mo", "Mo", "Mo", "Mo", "Mo", "Mo", "Mo", "Mo", "Mo", "Mo", "Mo", "Mo", "Mo", "Mo", "Mo", "Mo", "Mo", "Mo", "Mo", "Mo"], "cell": [[9.4533, 0.0, 0.0], [0.0, 9.964653, 0.0], [0.0, 0.0, 18.447028]], "positions": [[1.557684, 3.252535, 14.527778], [3.224209, 1.267853, 15.427283], [3.217355, 4.283313, 16.449891], [1.652639, 2.269987, 17.441456], [0.08216, 0.299503, 18.401596], [3.22774, 3.265951, 0.982119], [1.66866, 1.301497, 1.974113], [1.556335, 4.27957, 2.917591], [3.567923, 2.182539, 4.105203], [1.961806, 0.288813, 13.324429], [2.385098, 3.224447, 12.142096], [0.704794, 1.217323, 11.213927], [3.865535, 4.223517, 10.220722], [2.283009, 2.20902, 9.211964], [0.703463, 0.2337, 8.232898], [3.857789, 3.196758, 7.244994], [2.269433, 1.226247, 6.213645], [2.380073, 4.213195, 5.304942], [3.132385, 8.236425, 14.538845], [4.800923, 6.246699, 15.443954], [4.795701, 9.271234, 16.424486], [3.230904, 7.256925, 17.45807], [1.652633, 5.29365, 18.418282], [4.776466, 8.247461, 0.928849], [3.24192, 6.275508, 1.986739], [3.068352, 9.25307, 2.924049], [5.117377, 6.987918, 4.225565], [3.533809, 5.278801, 13.336268], [3.968535, 8.199488, 12.153713], [2.281326, 6.198258, 11.211913], [5.442883, 9.211787, 10.227226], [3.859305, 7.198303, 9.230681], [2.280538, 5.207438, 8.246565], [5.433896, 8.185042, 7.269658], [3.853071, 6.198621, 6.266226], [3.877362, 9.145866, 5.354473], [4.702948, 3.261564, 14.515137], [6.37733, 1.265946, 15.430939], [6.371074, 4.279545, 16.436823], [4.802118, 2.280309, 17.414124], [3.228631, 0.295293, 18.410353], [6.376108, 3.284071, 0.967088], [4.776846, 1.370196, 1.893565], [4.719202, 4.287913, 2.9174], [6.723315, 2.343129, 4.108447], [5.113023, 0.292082, 13.323963], [5.536115, 3.222623, 12.135649], [3.852609, 1.219137, 11.220805], [7.020805, 4.220479, 10.220163], [5.434783, 2.210836, 9.214276], [3.856702, 0.23431, 8.246023], [7.017605, 3.188385, 7.249818], [5.408155, 1.238357, 6.218296], [5.51109, 4.214928, 5.339275], [6.278332, 8.234638, 14.518816], [7.947174, 6.249466, 15.442208], [7.94173, 9.272126, 16.426702], [6.378581, 7.259527, 17.440659], [4.807142, 5.264607, 18.425306], [7.972552, 8.254857, 0.937833], [6.388618, 6.292916, 1.958451], [6.274967, 9.425769, 3.143389], [8.374181, 7.114124, 4.180321], [6.690583, 5.268612, 13.329284], [7.121147, 8.200294, 12.144576], [5.431595, 6.202702, 11.226032], [8.598294, 9.200453, 10.219011], [7.012801, 7.191203, 9.228512], [5.438284, 5.210767, 8.256965], [8.582111, 8.181328, 7.246856], [7.005109, 6.178997, 6.253183], [7.040217, 9.149134, 5.484451], [7.857726, 3.260026, 14.517387], [0.07718, 1.266616, 15.422175], [0.070465, 4.280908, 16.451673], [7.9545, 2.282667, 17.421461], [6.385917, 0.294269, 18.412846], [0.074889, 3.268938, 0.980054], [8.033679, 1.378438, 1.921633], [7.857014, 4.333397, 2.913157], [0.40655, 2.215404, 4.113757], [8.268202, 0.282873, 13.32556], [8.689524, 3.212135, 12.133187], [7.007475, 1.219964, 11.225835], [0.716229, 4.219864, 10.214008], [8.585704, 2.206394, 9.207936], [7.009107, 0.236199, 8.263075], [0.710941, 3.194002, 7.224823], [8.562615, 1.211044, 6.196192], [8.66341, 4.223142, 5.321567], [-0.021885, 8.231829, 14.536828], [1.64905, 6.246194, 15.414156], [1.64425, 9.260677, 16.450516], [0.07315, 7.257873, 17.457401], [7.947413, 5.270852, 18.420137], [1.655502, 8.254085, 0.977114], [0.087448, 6.279384, 1.975932], [0.066655, 9.258575, 2.867431], [1.997287, 7.170785, 4.130121], [0.384977, 5.260625, 13.333222], [0.818826, 8.198658, 12.15203], [8.586566, 6.195237, 11.221467], [2.291871, 9.20508, 10.225421], [0.713332, 7.191456, 9.22736], [8.58975, 5.209458, 8.243929], [2.273103, 8.188828, 7.250446], [0.712814, 6.199032, 6.232758], [0.777558, 9.195025, 5.302647]]}}, {"cell": "Σ5(310) tilt boundary with one K", "site": "in place of one Mo, 0.4 Å from site 3, 12 neighbours at 2.60–3.32 Å and the next at 3.50", "energy_from_the_grain_eV": -0.823, "k_mesh": [4, 3, 2], "energy_eV": -533047.7774129079, "stress_GPa": [[1.9895, 0.0861, 0.017], [0.0861, 0.9231, -0.0726], [0.017, -0.0726, -0.6594]], "total_site_moment_bohr_magnetons": 0.0, "start_made_by": "relaxation in the learned potential PET-OMat", "start_angstrom": {"symbols": ["Mo", "Mo", "Mo", "Mo", "Mo", "Mo", "Mo", "Mo", "Mo", "Mo", "Mo", "Mo", "Mo", "Mo", "Mo", "Mo", "Mo", "Mo", "Mo", "Mo", "Mo", "Mo", "Mo", "Mo", "Mo", "Mo", "Mo", "Mo", "Mo", "Mo", "Mo", "Mo", "Mo", "Mo", "Mo", "Mo", "Mo", "Mo", "Mo", "Mo", "Mo", "Mo", "K", "Mo", "Mo", "Mo", "Mo", "Mo", "Mo", "Mo", "Mo", "Mo", "Mo", "Mo", "Mo", "Mo", "Mo", "Mo", "Mo", "Mo", "Mo", "Mo", "Mo", "Mo", "Mo", "Mo", "Mo", "Mo", "Mo", "Mo", "Mo", "Mo", "Mo", "Mo", "Mo", "Mo", "Mo", "Mo", "Mo", "Mo", "Mo", "Mo", "Mo", "Mo", "Mo", "Mo", "Mo", "Mo", "Mo", "Mo", "Mo", "Mo", "Mo", "Mo", "Mo", "Mo", "Mo", "Mo", "Mo", "Mo", "Mo", "Mo", "Mo", "Mo", "Mo", "Mo", "Mo", "Mo"], "cell": [[9.4533, 0.0, 0.0], [0.0, 9.964653, 0.0], [0.0, 0.0, 18.447028]], "positions": [[1.543981, 3.224519, 14.520488], [3.220172, 1.230593, 15.436979], [3.21231, 4.237717, 16.431193], [1.64589, 2.227837, 17.445946], [0.066013, 0.247771, 18.421448], [3.188349, 3.26182, 0.954567], [1.614074, 1.249542, 1.975824], [1.534874, 4.247849, 2.909773], [3.438924, 2.315129, 4.259541], [1.968066, 0.283369, 13.335125], [2.385273, 3.240773, 12.135309], [0.715203, 1.24881, 11.227256], [3.872682, 4.264758, 10.21875], [2.294139, 2.255222, 9.222086], [0.71271, 0.272044, 8.247085], [3.874909, 3.260894, 7.258828], [2.279984, 1.292347, 6.252644], [2.367437, 4.272469, 5.330102], [3.123229, 8.210619, 14.523352], [4.793989, 6.21047, 15.433805], [4.788874, 9.221255, 16.446858], [3.219641, 7.19693, 17.435967], [1.642919, 5.215533, 18.419694], [4.79425, 8.181738, 0.96372], [3.205846, 6.232873, 1.972934], [3.003812, 9.110651, 2.931689], [5.121211, 7.211719, 4.111327], [3.542779, 5.26737, 13.328064], [3.960104, 8.223924, 12.131543], [2.292044, 6.233218, 11.223615], [5.44624, 9.244159, 10.208013], [3.868721, 7.240556, 9.207607], [2.294918, 5.263089, 8.247273], [5.445073, 8.240767, 7.221626], [3.869666, 6.26627, 6.223593], [3.938633, 9.255038, 5.297635], [4.698354, 3.220543, 14.524868], [6.369985, 1.230974, 15.432699], [6.362943, 4.237334, 16.42958], [4.794399, 2.228383, 17.455513], [3.204451, 0.231049, 18.414301], [6.393282, 3.270997, 0.948141], [4.846854, 1.224834, 2.355919], [4.668834, 4.344774, 2.909589], [6.889399, 2.30335, 4.255939], [5.117932, 0.284391, 13.32964], [5.535265, 3.241709, 12.131181], [3.867103, 1.249263, 11.221827], [7.021039, 4.265512, 10.219193], [5.444797, 2.255232, 9.208994], [3.86852, 0.276293, 8.236106], [7.022655, 3.265428, 7.254195], [5.44337, 1.288921, 6.217647], [5.5464, 4.268466, 5.309883], [6.272905, 8.20964, 14.522592], [7.945944, 6.210927, 15.440507], [7.940007, 9.220792, 16.449063], [6.367485, 7.195682, 17.435845], [4.790657, 5.229543, 18.41248], [7.958687, 8.183136, 0.948624], [6.369445, 6.226137, 1.975776], [6.411399, 9.0926, 2.880882], [8.279559, 7.18826, 4.103297], [6.693386, 5.268205, 13.328394], [7.10934, 8.224935, 12.13145], [5.442116, 6.234909, 11.218869], [8.596109, 9.243522, 10.21001], [7.016676, 7.241342, 9.206852], [5.444749, 5.261303, 8.236136], [8.593232, 8.23551, 7.229997], [7.01588, 6.264432, 6.224201], [7.10762, 9.256829, 5.285755], [7.84776, 3.225369, 14.520311], [0.068613, 1.225728, 15.446286], [0.061721, 4.230532, 16.446659], [7.944539, 2.22495, 17.44418], [6.393704, 0.228939, 18.393548], [0.068966, 3.223893, 0.97864], [7.992724, 1.251014, 1.986552], [7.854822, 4.248318, 2.901747], [0.420934, 2.193591, 4.110783], [8.268087, 0.283562, 13.334178], [8.686749, 3.241781, 12.134259], [7.016513, 1.249396, 11.220266], [0.719974, 4.26362, 10.219529], [8.591583, 2.256164, 9.222264], [7.014929, 0.27861, 8.229667], [0.711985, 3.2554, 7.259758], [8.601388, 1.276843, 6.255526], [8.711898, 4.273757, 5.309961], [-0.032442, 8.205814, 14.507882], [1.641951, 6.212977, 15.440569], [1.643943, 9.222837, 16.453624], [0.067748, 7.217368, 17.432761], [7.934468, 5.209021, 18.418919], [1.638108, 8.193033, 0.961053], [0.062892, 6.223797, 1.980414], [-0.01277, 9.211386, 2.901083], [1.949379, 7.16474, 4.117259], [0.391241, 5.267414, 13.330529], [0.808978, 8.223622, 12.134098], [8.592299, 6.234278, 11.222806], [2.296627, 9.243458, 10.210533], [0.716227, 7.240771, 9.219589], [8.593673, 5.263057, 8.241127], [2.294304, 8.236502, 7.231857], [0.702056, 6.270711, 6.25874], [0.80048, 9.24175, 5.307968]]}, "relaxed_by_dft_angstrom": {"symbols": ["Mo", "Mo", "Mo", "Mo", "Mo", "Mo", "Mo", "Mo", "Mo", "Mo", "Mo", "Mo", "Mo", "Mo", "Mo", "Mo", "Mo", "Mo", "Mo", "Mo", "Mo", "Mo", "Mo", "Mo", "Mo", "Mo", "Mo", "Mo", "Mo", "Mo", "Mo", "Mo", "Mo", "Mo", "Mo", "Mo", "Mo", "Mo", "Mo", "Mo", "Mo", "Mo", "K", "Mo", "Mo", "Mo", "Mo", "Mo", "Mo", "Mo", "Mo", "Mo", "Mo", "Mo", "Mo", "Mo", "Mo", "Mo", "Mo", "Mo", "Mo", "Mo", "Mo", "Mo", "Mo", "Mo", "Mo", "Mo", "Mo", "Mo", "Mo", "Mo", "Mo", "Mo", "Mo", "Mo", "Mo", "Mo", "Mo", "Mo", "Mo", "Mo", "Mo", "Mo", "Mo", "Mo", "Mo", "Mo", "Mo", "Mo", "Mo", "Mo", "Mo", "Mo", "Mo", "Mo", "Mo", "Mo", "Mo", "Mo", "Mo", "Mo", "Mo", "Mo", "Mo", "Mo", "Mo", "Mo"], "cell": [[9.4533, 0.0, 0.0], [0.0, 9.964653, 0.0], [0.0, 0.0, 18.447028]], "positions": [[1.53838, 3.235455, 14.514552], [3.220642, 1.237353, 15.430626], [3.207554, 4.242821, 16.426007], [1.642115, 2.238013, 17.439169], [0.067613, 0.259332, 18.420059], [3.176328, 3.275896, 0.952358], [1.633222, 1.261161, 1.966727], [1.522687, 4.250279, 2.9121], [3.422176, 2.291563, 4.250086], [1.965057, 0.278739, 13.33575], [2.387845, 3.235885, 12.135927], [0.714742, 1.243765, 11.229933], [3.87505, 4.25468, 10.216829], [2.297997, 2.247051, 9.220454], [0.71835, 0.264337, 8.250298], [3.882189, 3.246512, 7.251083], [2.281431, 1.279043, 6.253773], [2.368347, 4.262118, 5.33598], [3.121755, 8.213645, 14.522278], [4.792317, 6.219846, 15.428199], [4.783374, 9.2299, 16.442874], [3.21953, 7.206882, 17.434051], [1.632243, 5.225427, 18.416143], [4.780333, 8.201953, 0.95866], [3.209347, 6.247868, 1.963568], [3.013294, 9.13126, 2.94358], [5.127923, 7.208586, 4.11518], [3.541719, 5.265253, 13.324009], [3.963715, 8.219495, 12.136502], [2.290875, 6.227664, 11.222813], [5.449251, 9.23488, 10.210289], [3.870824, 7.229608, 9.20921], [2.295485, 5.253329, 8.247495], [5.450032, 8.223015, 7.226635], [3.870258, 6.255482, 6.222895], [3.936616, 9.232143, 5.298227], [4.695454, 3.227843, 14.524889], [6.369607, 1.239234, 15.427306], [6.355427, 4.245515, 16.424254], [4.790906, 2.233744, 17.460995], [3.202272, 0.238616, 18.409627], [6.372943, 3.286217, 0.940341], [4.874651, 1.246235, 2.36854], [4.656486, 4.372334, 2.904475], [6.942079, 2.259201, 4.298009], [5.118733, 0.281545, 13.326347], [5.537482, 3.236995, 12.133228], [3.866469, 1.241327, 11.221618], [7.023602, 4.257652, 10.219821], [5.44958, 2.247822, 9.212026], [3.873999, 0.266846, 8.235682], [7.026913, 3.253794, 7.251145], [5.442383, 1.266714, 6.220342], [5.537535, 4.240263, 5.293752], [6.268765, 8.218317, 14.522668], [7.942631, 6.218393, 15.443772], [7.935129, 9.22746, 16.450691], [6.363762, 7.204624, 17.436516], [4.787527, 5.241655, 18.405437], [7.948784, 8.192132, 0.95997], [6.368916, 6.247199, 1.97575], [6.410259, 9.138938, 2.903935], [8.271325, 7.193586, 4.100472], [6.692278, 5.271751, 13.326814], [7.113462, 8.224176, 12.136438], [5.440774, 6.228363, 11.216424], [8.597116, 9.236334, 10.215001], [7.019308, 7.231736, 9.208356], [5.446986, 5.248703, 8.231693], [8.601323, 8.225455, 7.23816], [7.014212, 6.248859, 6.223823], [7.11762, 9.234111, 5.296359], [7.840634, 3.234527, 14.515353], [0.0703, 1.234162, 15.447218], [0.053639, 4.237209, 16.439511], [7.941331, 2.238174, 17.436435], [6.403445, 0.238354, 18.388317], [0.060809, 3.235308, 0.974173], [7.99734, 1.262144, 1.967305], [7.835952, 4.241755, 2.907216], [0.427517, 2.198135, 4.119198], [8.264925, 0.286915, 13.338388], [8.691183, 3.241666, 12.136974], [7.016473, 1.244948, 11.218837], [0.721754, 4.258587, 10.221053], [8.597545, 2.247975, 9.224012], [7.01795, 0.269032, 8.2354], [0.717418, 3.254232, 7.259066], [8.607973, 1.265601, 6.263439], [8.71154, 4.273312, 5.309515], [-0.033992, 8.210376, 14.502563], [1.640774, 6.219008, 15.444255], [1.637188, 9.23206, 16.451293], [0.067743, 7.226291, 17.434054], [7.926974, 5.217166, 18.418441], [1.625511, 8.201536, 0.965554], [0.060399, 6.230669, 1.97764], [-0.014013, 9.218046, 2.90613], [1.955751, 7.15744, 4.110744], [0.389759, 5.278249, 13.328158], [0.810784, 8.2196, 12.137312], [8.589536, 6.228997, 11.219578], [2.300532, 9.238168, 10.209524], [0.715634, 7.231664, 9.219918], [8.592518, 5.253986, 8.240753], [2.295379, 8.224679, 7.23604], [0.706806, 6.264356, 6.2532], [0.811443, 9.230546, 5.306565]]}}, {"cell": "clean Σ5(210) tilt boundary", "k_mesh": [4, 5, 2], "energy_eV": -417259.3642981963, "stress_GPa": [[2.1112, -0.0, -0.0], [-0.0, 2.8849, 0.6803], [-0.0, 0.6803, 0.0646]], "total_site_moment_bohr_magnetons": 0.0, "start_made_by": "relaxation in the learned potential PET-OMat", "start_angstrom": {"symbols": ["Mo", "Mo", "Mo", "Mo", "Mo", "Mo", "Mo", "Mo", "Mo", "Mo", "Mo", "Mo", "Mo", "Mo", "Mo", "Mo", "Mo", "Mo", "Mo", "Mo", "Mo", "Mo", "Mo", "Mo", "Mo", "Mo", "Mo", "Mo", "Mo", "Mo", "Mo", "Mo", "Mo", "Mo", "Mo", "Mo", "Mo", "Mo", "Mo", "Mo", "Mo", "Mo", "Mo", "Mo", "Mo", "Mo", "Mo", "Mo", "Mo", "Mo", "Mo", "Mo", "Mo", "Mo", "Mo", "Mo", "Mo", "Mo", "Mo", "Mo", "Mo", "Mo", "Mo", "Mo", "Mo", "Mo", "Mo", "Mo", "Mo", "Mo", "Mo", "Mo", "Mo", "Mo", "Mo", "Mo", "Mo", "Mo", "Mo", "Mo", "Mo", "Mo", "Mo", "Mo"], "cell": [[9.4533, 0.0, 0.0], [0.0, 7.046074, -0.0], [0.0, -3.053299, 20.233088]], "positions": [[2.997783, 3.640136, 15.778866], [1.420515, 1.489416, 16.31053], [2.972782, -0.55738, 17.06934], [1.408091, 4.330616, 17.81642], [2.986838, 2.212335, 18.487894], [1.411616, 0.116367, 19.184777], [2.984653, -1.9943, 19.892651], [1.409103, 5.977842, 0.371061], [2.987166, 3.867176, 1.078935], [1.411288, 1.771207, 1.775817], [2.983641, -0.347074, 2.447291], [1.397232, 4.540922, 3.194372], [2.996065, 2.494126, 3.953182], [1.422233, 0.343406, 4.484846], [1.345103, -1.209489, 15.034734], [1.476311, 3.193314, 13.77445], [9.368434, 0.974636, 13.608447], [1.586668, -1.137845, 12.573951], [9.403434, 3.758377, 11.776877], [1.529087, 1.619054, 11.233586], [9.423526, -0.430827, 10.546249], [1.545776, 4.414369, 9.717463], [9.406837, 2.364488, 9.030125], [1.525684, 0.225165, 8.486834], [0.011118, 5.121387, 7.689761], [1.490684, 3.008906, 6.655264], [9.354061, 0.790228, 6.489261], [2.920653, 5.193031, 5.228978], [6.148883, 3.640136, 15.778866], [4.571615, 1.489416, 16.31053], [6.123882, -0.55738, 17.06934], [4.559191, 4.330616, 17.81642], [6.137938, 2.212335, 18.487894], [4.562716, 0.116367, 19.184777], [6.135753, -1.9943, 19.892651], [4.560203, 5.977842, 0.371061], [6.138266, 3.867176, 1.078935], [4.562388, 1.771207, 1.775817], [6.134741, -0.347074, 2.447291], [4.548332, 4.540922, 3.194372], [6.147165, 2.494126, 3.953182], [4.573333, 0.343406, 4.484846], [4.496203, -1.209489, 15.034734], [4.627411, 3.193314, 13.77445], [3.066234, 0.974636, 13.608447], [4.737768, -1.137845, 12.573951], [3.101234, 3.758377, 11.776877], [4.680187, 1.619054, 11.233586], [3.121326, -0.430827, 10.546249], [4.696876, 4.414369, 9.717463], [3.104637, 2.364488, 9.030125], [4.676784, 0.225165, 8.486834], [3.162218, 5.121387, 7.689761], [4.641784, 3.008906, 6.655264], [3.051861, 0.790228, 6.489261], [6.071753, 5.193031, 5.228978], [9.299983, 3.640136, 15.778866], [7.722715, 1.489416, 16.31053], [9.274982, -0.55738, 17.06934], [7.710291, 4.330616, 17.81642], [9.289038, 2.212335, 18.487894], [7.713816, 0.116367, 19.184777], [9.286853, -1.9943, 19.892651], [7.711303, 5.977842, 0.371061], [9.289366, 3.867176, 1.078935], [7.713488, 1.771207, 1.775817], [9.285841, -0.347074, 2.447291], [7.699432, 4.540922, 3.194372], [9.298265, 2.494126, 3.953182], [7.724433, 0.343406, 4.484846], [7.647303, -1.209489, 15.034734], [7.778511, 3.193314, 13.77445], [6.217334, 0.974636, 13.608447], [7.888868, -1.137845, 12.573951], [6.252334, 3.758377, 11.776877], [7.831287, 1.619054, 11.233586], [6.272426, -0.430827, 10.546249], [7.847976, 4.414369, 9.717463], [6.255737, 2.364488, 9.030125], [7.827884, 0.225165, 8.486834], [6.313318, 5.121387, 7.689761], [7.792884, 3.008906, 6.655264], [6.202961, 0.790228, 6.489261], [9.222853, 5.193031, 5.228978]]}, "relaxed_by_dft_angstrom": {"symbols": ["Mo", "Mo", "Mo", "Mo", "Mo", "Mo", "Mo", "Mo", "Mo", "Mo", "Mo", "Mo", "Mo", "Mo", "Mo", "Mo", "Mo", "Mo", "Mo", "Mo", "Mo", "Mo", "Mo", "Mo", "Mo", "Mo", "Mo", "Mo", "Mo", "Mo", "Mo", "Mo", "Mo", "Mo", "Mo", "Mo", "Mo", "Mo", "Mo", "Mo", "Mo", "Mo", "Mo", "Mo", "Mo", "Mo", "Mo", "Mo", "Mo", "Mo", "Mo", "Mo", "Mo", "Mo", "Mo", "Mo", "Mo", "Mo", "Mo", "Mo", "Mo", "Mo", "Mo", "Mo", "Mo", "Mo", "Mo", "Mo", "Mo", "Mo", "Mo", "Mo", "Mo", "Mo", "Mo", "Mo", "Mo", "Mo", "Mo", "Mo", "Mo", "Mo", "Mo", "Mo"], "cell": [[9.4533, 0.0, 0.0], [0.0, 7.046074, 0.0], [0.0, -3.053299, 20.233088]], "positions": [[2.954539, 3.603822, 15.80185], [1.395892, 1.450351, 16.31299], [2.915157, -0.58458, 17.067866], [1.364966, 4.325785, 17.814678], [2.950247, 2.198098, 18.488725], [1.375812, 0.106427, 19.184645], [2.944017, -1.994581, 19.902513], [1.368467, 5.978123, 0.361198], [2.951362, 3.877115, 1.079066], [1.374697, 1.785444, 1.774987], [2.940516, -0.342243, 2.449033], [1.339607, 4.568123, 3.195846], [2.971442, 2.533191, 3.950722], [1.378989, 0.37972, 4.461862], [1.226199, -1.214053, 15.004457], [1.498674, 3.257589, 13.785637], [9.393061, 1.011698, 13.588055], [1.709827, -1.13447, 12.574357], [9.481789, 3.753177, 11.771745], [1.596245, 1.622353, 11.228971], [9.508416, -0.436899, 10.548384], [1.630666, 4.420441, 9.715327], [9.473995, 2.361189, 9.034741], [1.604039, 0.230365, 8.491966], [0.134277, 5.118012, 7.689355], [1.515311, 2.971844, 6.675657], [9.376424, 0.725953, 6.478075], [2.801749, 5.197595, 5.259254], [6.105639, 3.603822, 15.80185], [4.546992, 1.450351, 16.31299], [6.066257, -0.58458, 17.067866], [4.516066, 4.325785, 17.814678], [6.101347, 2.198098, 18.488725], [4.526912, 0.106427, 19.184645], [6.095117, -1.994581, 19.902513], [4.519567, 5.978123, 0.361198], [6.102462, 3.877115, 1.079066], [4.525797, 1.785444, 1.774987], [6.091616, -0.342243, 2.449033], [4.490707, 4.568123, 3.195846], [6.122542, 2.533191, 3.950722], [4.530089, 0.37972, 4.461862], [4.377299, -1.214053, 15.004457], [4.649774, 3.257589, 13.785637], [3.090861, 1.011698, 13.588055], [4.860927, -1.13447, 12.574357], [3.179589, 3.753177, 11.771745], [4.747345, 1.622353, 11.228971], [3.206216, -0.436899, 10.548384], [4.781766, 4.420441, 9.715327], [3.171795, 2.361189, 9.034741], [4.755139, 0.230365, 8.491966], [3.285377, 5.118012, 7.689355], [4.666411, 2.971844, 6.675657], [3.074224, 0.725953, 6.478075], [5.952849, 5.197595, 5.259254], [9.256739, 3.603822, 15.80185], [7.698092, 1.450351, 16.31299], [9.217357, -0.58458, 17.067866], [7.667166, 4.325785, 17.814678], [9.252447, 2.198098, 18.488725], [7.678012, 0.106427, 19.184645], [9.246217, -1.994581, 19.902513], [7.670667, 5.978123, 0.361198], [9.253562, 3.877115, 1.079066], [7.676897, 1.785444, 1.774987], [9.242716, -0.342243, 2.449033], [7.641807, 4.568123, 3.195846], [9.273642, 2.533191, 3.950722], [7.681189, 0.37972, 4.461862], [7.528399, -1.214053, 15.004457], [7.800874, 3.257589, 13.785637], [6.241961, 1.011698, 13.588055], [8.012027, -1.13447, 12.574357], [6.330689, 3.753177, 11.771745], [7.898445, 1.622353, 11.228971], [6.357316, -0.436899, 10.548384], [7.932866, 4.420441, 9.715327], [6.322895, 2.361189, 9.034741], [7.906239, 0.230365, 8.491966], [6.436477, 5.118012, 7.689355], [7.817511, 2.971844, 6.675657], [6.225324, 0.725953, 6.478075], [9.103949, 5.197595, 5.259254]]}}, {"cell": "Σ5(210) tilt boundary with one K", "site": "in place of one Mo, 0.3 Å from site 3, 1 neighbour at 2.52 Å and the next at 2.92", "energy_from_the_grain_eV": -2.645, "k_mesh": [4, 5, 2], "energy_eV": -413830.15479175915, "stress_GPa": [[0.6038, -0.0197, 0.7393], [-0.0197, 0.7524, 1.1139], [0.7393, 1.1139, -3.0065]], "total_site_moment_bohr_magnetons": 0.0, "start_made_by": "relaxation in the learned potential PET-OMat", "start_angstrom": {"symbols": ["Mo", "Mo", "Mo", "Mo", "Mo", "Mo", "Mo", "Mo", "Mo", "Mo", "Mo", "Mo", "Mo", "Mo", "Mo", "Mo", "Mo", "Mo", "Mo", "Mo", "Mo", "Mo", "Mo", "Mo", "Mo", "Mo", "Mo", "Mo", "Mo", "Mo", "Mo", "Mo", "Mo", "Mo", "Mo", "Mo", "Mo", "Mo", "Mo", "Mo", "Mo", "Mo", "Mo", "Mo", "Mo", "Mo", "Mo", "Mo", "Mo", "Mo", "Mo", "Mo", "Mo", "Mo", "Mo", "K", "Mo", "Mo", "Mo", "Mo", "Mo", "Mo", "Mo", "Mo", "Mo", "Mo", "Mo", "Mo", "Mo", "Mo", "Mo", "Mo", "Mo", "Mo", "Mo", "Mo", "Mo", "Mo", "Mo", "Mo", "Mo", "Mo", "Mo", "Mo"], "cell": [[9.4533, 0.0, 0.0], [0.0, 7.046074, 0.0], [0.0, -3.053299, 20.233088]], "positions": [[2.977613, 3.679132, 15.785335], [1.419964, 1.51694, 16.311867], [2.954084, -0.504018, 17.047041], [1.399586, 4.404832, 17.793817], [2.981353, 2.28306, 18.473113], [1.410986, 0.190862, 19.146192], [2.979265, -1.894934, 19.870566], [1.406513, 6.086602, 0.311548], [2.995488, 3.970366, 1.053528], [1.412485, 1.892048, 1.74917], [2.982005, -0.239231, 2.410459], [1.39272, 4.694476, 3.062992], [3.026617, 2.625454, 3.974979], [1.411706, 0.511914, 4.417659], [1.299213, -1.199915, 15.010862], [1.484795, 3.171876, 13.803428], [9.361239, 0.912781, 13.564604], [1.623562, -1.241379, 12.575094], [9.449063, 3.640728, 11.806443], [1.543157, 1.507405, 11.250505], [9.448417, -0.552615, 10.558579], [1.564053, 4.300997, 9.743472], [9.425218, 2.223076, 9.071516], [1.55208, 0.095944, 8.48552], [0.003157, 4.985799, 7.693757], [1.48941, 2.889695, 6.758459], [9.345565, 0.585598, 6.473581], [2.674125, 5.186385, 5.225465], [6.127453, 3.685574, 15.77532], [4.567398, 1.521002, 16.322742], [6.108228, -0.505081, 17.048623], [4.549036, 4.407707, 17.785307], [6.135096, 2.292279, 18.462449], [4.562489, 0.196819, 19.153644], [6.131797, -1.904969, 19.871143], [4.556685, 6.08504, 0.312095], [6.138081, 3.978096, 1.011933], [4.565847, 1.881636, 1.721292], [6.133282, -0.263384, 2.400528], [4.515483, 4.673186, 3.077812], [6.156343, 2.580923, 3.796688], [4.533807, 0.518141, 4.390617], [4.45603, -1.19055, 14.99663], [4.620586, 3.18042, 13.811822], [3.067928, 0.909532, 13.558559], [4.763678, -1.24725, 12.565135], [3.116324, 3.641047, 11.806323], [4.692152, 1.505943, 11.28077], [3.140561, -0.552661, 10.559327], [4.712421, 4.31044, 9.788303], [3.115198, 2.222967, 9.073754], [4.711205, 0.111459, 8.505594], [3.2008, 4.987943, 7.704787], [4.568304, 2.834853, 6.896869], [3.085851, 0.593994, 6.473708], [6.049138, 5.169946, 5.485639], [9.278284, 3.676995, 15.785226], [7.724206, 1.520005, 16.321356], [9.262644, -0.504015, 17.047919], [7.703391, 4.40698, 17.785504], [9.288842, 2.28248, 18.473394], [7.711837, 0.196489, 19.153366], [9.284205, -1.895005, 19.870395], [7.709199, 6.084661, 0.311961], [9.281489, 3.969905, 1.054227], [7.71223, 1.881085, 1.720807], [9.284186, -0.238807, 2.409704], [7.718487, 4.672181, 3.076247], [9.287678, 2.624782, 3.977505], [7.742668, 0.51945, 4.39269], [7.600451, -1.191208, 14.998331], [7.799252, 3.182621, 13.811487], [6.211218, 0.937304, 14.012416], [7.939412, -1.243879, 12.565657], [6.282401, 3.634493, 11.838907], [7.850164, 1.506733, 11.280437], [6.294921, -0.540369, 10.605575], [7.868922, 4.310037, 9.787861], [6.269814, 2.212515, 9.146662], [7.846269, 0.111594, 8.507125], [6.330916, 5.004678, 7.974551], [7.867762, 2.83664, 6.894878], [6.217271, 0.879503, 6.472724], [9.418413, 5.18765, 5.213806]]}, "relaxed_by_dft_angstrom": {"symbols": ["Mo", "Mo", "Mo", "Mo", "Mo", "Mo", "Mo", "Mo", "Mo", "Mo", "Mo", "Mo", "Mo", "Mo", "Mo", "Mo", "Mo", "Mo", "Mo", "Mo", "Mo", "Mo", "Mo", "Mo", "Mo", "Mo", "Mo", "Mo", "Mo", "Mo", "Mo", "Mo", "Mo", "Mo", "Mo", "Mo", "Mo", "Mo", "Mo", "Mo", "Mo", "Mo", "Mo", "Mo", "Mo", "Mo", "Mo", "Mo", "Mo", "Mo", "Mo", "Mo", "Mo", "Mo", "Mo", "K", "Mo", "Mo", "Mo", "Mo", "Mo", "Mo", "Mo", "Mo", "Mo", "Mo", "Mo", "Mo", "Mo", "Mo", "Mo", "Mo", "Mo", "Mo", "Mo", "Mo", "Mo", "Mo", "Mo", "Mo", "Mo", "Mo", "Mo", "Mo"], "cell": [[9.4533, 0.0, 0.0], [0.0, 7.046074, 0.0], [0.0, -3.053299, 20.233088]], "positions": [[2.945709, 3.695729, 15.775053], [1.389857, 1.541137, 16.307358], [2.933346, -0.491603, 17.039754], [1.375096, 4.408675, 17.785191], [2.962963, 2.288736, 18.474054], [1.396406, 0.197285, 19.143639], [2.968545, -1.891435, 19.862351], [1.39776, 6.094415, 0.316525], [2.987264, 3.966838, 1.063325], [1.41094, 1.881492, 1.751841], [2.987499, -0.241868, 2.408876], [1.415385, 4.688308, 3.069568], [3.034017, 2.628043, 3.983248], [1.437406, 0.503495, 4.420831], [1.253244, -1.185392, 15.019771], [1.466017, 3.15381, 13.78348], [9.363554, 0.901359, 13.599063], [1.689517, -1.263169, 12.591464], [9.458103, 3.624921, 11.790927], [1.554354, 1.472681, 11.251785], [9.476199, -0.566136, 10.55281], [1.570274, 4.279639, 9.760574], [9.437097, 2.202251, 9.059426], [1.546771, 0.071085, 8.474755], [-0.01317, 4.980866, 7.686195], [1.510903, 2.926127, 6.766513], [9.357101, 0.626733, 6.462664], [2.724221, 5.22511, 5.237714], [6.100794, 3.720983, 15.75734], [4.540404, 1.547561, 16.318294], [6.083743, -0.486819, 17.041828], [4.52235, 4.409778, 17.778404], [6.111859, 2.304996, 18.454808], [4.548645, 0.200579, 19.155088], [6.121133, -1.90079, 19.857938], [4.547994, 6.090257, 0.316559], [6.129394, 3.978556, 1.00561], [4.565693, 1.87463, 1.722862], [6.142875, -0.266568, 2.407187], [4.536493, 4.667251, 3.076806], [6.156835, 2.582829, 3.7852], [4.565643, 0.510526, 4.404182], [4.397734, -1.188913, 15.009227], [4.60217, 3.156767, 13.798294], [3.069454, 0.898317, 13.59371], [4.841217, -1.272661, 12.595361], [3.129998, 3.620247, 11.794028], [4.699386, 1.473445, 11.27688], [3.16381, -0.566689, 10.566488], [4.716937, 4.292903, 9.796432], [3.129595, 2.201253, 9.076938], [4.7139, 0.089283, 8.487584], [3.15156, 4.983346, 7.740934], [4.58654, 2.865773, 6.898542], [3.102811, 0.658909, 6.470512], [6.091334, 5.208678, 5.491814], [9.2514, 3.699473, 15.769937], [7.690109, 1.54583, 16.320486], [9.23366, -0.487622, 17.042547], [7.681046, 4.409302, 17.782271], [9.26605, 2.290541, 18.473731], [7.692423, 0.201112, 19.153142], [9.27692, -1.891689, 19.860534], [7.698242, 6.089628, 0.314019], [9.276035, 3.968399, 1.063112], [7.705395, 1.873016, 1.718892], [9.296389, -0.240384, 2.401794], [7.72705, 4.662169, 3.070659], [9.299297, 2.618304, 3.97785], [7.770373, 0.509346, 4.403811], [7.574478, -1.19388, 15.024216], [7.782819, 3.13621, 13.800547], [6.201004, 0.911845, 14.033604], [8.003051, -1.264368, 12.578178], [6.295437, 3.603707, 11.832428], [7.866831, 1.472674, 11.270943], [6.322093, -0.563886, 10.619814], [7.87758, 4.284643, 9.791137], [6.281847, 2.195672, 9.148117], [7.831618, 0.083585, 8.489978], [6.295355, 5.003236, 7.991389], [7.894274, 2.875512, 6.883015], [6.241068, 0.996344, 6.44812], [9.44265, 5.212153, 5.175804]]}}, {"cell": "Σ5(210) tilt boundary with one K", "site": "in place of one Mo, 0.3 Å from site 4, 1 neighbour at 2.51 Å and the next at 2.91", "energy_from_the_grain_eV": -2.521, "k_mesh": [4, 5, 2], "energy_eV": -413830.0079103669, "stress_GPa": [[0.5706, -0.0426, 0.5537], [-0.0426, 0.6188, -0.5939], [0.5537, -0.5939, -3.2785]], "total_site_moment_bohr_magnetons": 0.0, "start_made_by": "relaxation in the learned potential PET-OMat", "start_angstrom": {"symbols": ["Mo", "Mo", "Mo", "Mo", "Mo", "Mo", "Mo", "Mo", "Mo", "Mo", "Mo", "Mo", "Mo", "Mo", "Mo", "Mo", "Mo", "Mo", "Mo", "Mo", "Mo", "Mo", "Mo", "Mo", "K", "Mo", "Mo", "Mo", "Mo", "Mo", "Mo", "Mo", "Mo", "Mo", "Mo", "Mo", "Mo", "Mo", "Mo", "Mo", "Mo", "Mo", "Mo", "Mo", "Mo", "Mo", "Mo", "Mo", "Mo", "Mo", "Mo", "Mo", "Mo", "Mo", "Mo", "Mo", "Mo", "Mo", "Mo", "Mo", "Mo", "Mo", "Mo", "Mo", "Mo", "Mo", "Mo", "Mo", "Mo", "Mo", "Mo", "Mo", "Mo", "Mo", "Mo", "Mo", "Mo", "Mo", "Mo", "Mo", "Mo", "Mo", "Mo", "Mo"], "cell": [[9.4533, 0.0, 0.0], [0.0, 7.046074, 0.0], [0.0, -3.053299, 20.233088]], "positions": [[2.995031, 3.577544, 15.835435], [1.435007, 1.420918, 16.315681], [2.976684, -0.631006, 17.097407], [1.414678, 4.276783, 17.833246], [2.997772, 2.141215, 18.489103], [1.424639, 0.046724, 19.184115], [2.99618, -2.066787, 19.910164], [1.420756, 5.904798, 0.353717], [3.00561, 3.799605, 1.062618], [1.424815, 1.695636, 1.759862], [2.991552, -0.426718, 2.448813], [1.406947, 4.488491, 3.156477], [3.017634, 2.424182, 3.918063], [1.402774, 0.277186, 4.484285], [1.338769, -1.207116, 15.04505], [1.482564, 3.333581, 13.826634], [9.360389, 1.073399, 13.609497], [1.585071, -1.040204, 12.632455], [9.414081, 3.861354, 11.853002], [1.525309, 1.714928, 11.301917], [9.420614, -0.341059, 10.606667], [1.562093, 4.524567, 9.839292], [9.402857, 2.425385, 9.174629], [1.568039, 0.388333, 8.573318], [0.005617, 5.146068, 7.497805], [1.600572, 2.971513, 6.097947], [9.358093, 1.007409, 6.504622], [2.895566, 5.130873, 5.284373], [6.136563, 3.577544, 15.835435], [4.584473, 1.418231, 16.318637], [6.126148, -0.631006, 17.097407], [4.565924, 4.277654, 17.835806], [6.14718, 2.141215, 18.489103], [4.573267, 0.049651, 19.19226], [6.140653, -2.066787, 19.910164], [4.568417, 5.900711, 0.361403], [6.140924, 3.799605, 1.062618], [4.572476, 1.694513, 1.766143], [6.140295, -0.426718, 2.448813], [4.551416, 4.479599, 3.191422], [6.151312, 2.424182, 3.918063], [4.565797, 0.269634, 4.485994], [4.490073, -1.202948, 15.037592], [4.631443, 3.321365, 13.830895], [3.059292, 1.081758, 13.620747], [4.732267, -1.04673, 12.615984], [3.106088, 3.840703, 11.806203], [4.676207, 1.718304, 11.267598], [3.12272, -0.333292, 10.600057], [4.693964, 4.522124, 9.801128], [3.079757, 2.453066, 9.044664], [4.687431, 0.359628, 8.543284], [3.275552, 5.212152, 7.788936], [4.633739, 3.045059, 6.822859], [3.046746, 0.717094, 6.487336], [6.08458, 5.130873, 5.284373], [9.292447, 3.577364, 15.840581], [7.733938, 1.420918, 16.315681], [9.278066, -0.626735, 17.095421], [7.71717, 4.276783, 17.833246], [9.299126, 2.140573, 18.487761], [7.721894, 0.046724, 19.184115], [9.295067, -2.064881, 19.891831], [7.716077, 5.904798, 0.353717], [9.299917, 3.799395, 1.045133], [7.720137, 1.695636, 1.759862], [9.292574, -0.416409, 2.413479], [7.695885, 4.488491, 3.156477], [9.311123, 2.407623, 3.851456], [7.728819, 0.277186, 4.484285], [7.641377, -1.207116, 15.04505], [7.780322, 3.333581, 13.826634], [6.208186, 1.081758, 13.620747], [7.879462, -1.040204, 12.632455], [6.268773, 3.840703, 11.806203], [7.827104, 1.714928, 11.301917], [6.265208, -0.333292, 10.600057], [7.825835, 4.524567, 9.839292], [6.272657, 2.453066, 9.044664], [7.806822, 0.388333, 8.573318], [6.188982, 5.212152, 7.788936], [7.666906, 2.971513, 6.097947], [6.216139, 0.717094, 6.487336], [9.216723, 5.145128, 5.019047]]}, "relaxed_by_dft_angstrom": {"symbols": ["Mo", "Mo", "Mo", "Mo", "Mo", "Mo", "Mo", "Mo", "Mo", "Mo", "Mo", "Mo", "Mo", "Mo", "Mo", "Mo", "Mo", "Mo", "Mo", "Mo", "Mo", "Mo", "Mo", "Mo", "K", "Mo", "Mo", "Mo", "Mo", "Mo", "Mo", "Mo", "Mo", "Mo", "Mo", "Mo", "Mo", "Mo", "Mo", "Mo", "Mo", "Mo", "Mo", "Mo", "Mo", "Mo", "Mo", "Mo", "Mo", "Mo", "Mo", "Mo", "Mo", "Mo", "Mo", "Mo", "Mo", "Mo", "Mo", "Mo", "Mo", "Mo", "Mo", "Mo", "Mo", "Mo", "Mo", "Mo", "Mo", "Mo", "Mo", "Mo", "Mo", "Mo", "Mo", "Mo", "Mo", "Mo", "Mo", "Mo", "Mo", "Mo", "Mo", "Mo"], "cell": [[9.4533, 0.0, 0.0], [0.0, 7.046074, 0.0], [0.0, -3.053299, 20.233088]], "positions": [[2.978648, 3.540011, 15.841098], [1.422778, 1.386383, 16.308799], [2.931705, -0.671999, 17.103404], [1.391399, 4.244108, 17.838455], [2.98096, 2.102046, 18.484983], [1.410505, 0.007772, 19.183799], [2.981298, -2.108278, 19.90409], [1.408321, 5.865828, 0.355548], [2.991842, 3.753752, 1.060287], [1.415606, 1.641823, 1.764412], [2.99185, -0.466561, 2.449076], [1.417983, 4.434607, 3.147473], [3.005082, 2.349504, 3.906763], [1.411203, 0.213192, 4.525278], [1.24757, -1.221068, 15.028538], [1.499109, 3.354398, 13.838925], [9.36944, 1.105557, 13.593665], [1.641598, -0.98687, 12.621597], [9.435151, 3.9263, 11.868163], [1.543827, 1.775951, 11.304287], [9.44896, -0.298049, 10.594687], [1.586723, 4.588132, 9.847077], [9.421152, 2.48372, 9.191205], [1.55569, 0.448763, 8.564807], [0.006542, 5.199741, 7.475208], [1.610253, 2.997831, 6.063649], [9.348686, 1.145826, 6.537209], [2.980394, 5.099866, 5.220712], [6.121488, 3.548353, 15.837481], [4.570345, 1.385121, 16.307904], [6.084347, -0.668748, 17.103875], [4.54096, 4.244732, 17.842721], [6.129591, 2.104742, 18.483403], [4.557207, 0.012717, 19.18457], [6.12327, -2.108815, 19.906362], [4.557727, 5.858989, 0.361184], [6.125677, 3.755045, 1.060527], [4.566266, 1.639369, 1.760497], [6.142921, -0.467694, 2.455743], [4.571435, 4.42124, 3.180725], [6.150543, 2.354659, 3.909658], [4.581527, 0.2121, 4.505805], [4.394545, -1.206376, 15.031855], [4.63968, 3.354519, 13.844524], [3.067612, 1.10923, 13.600744], [4.790904, -0.988423, 12.629466], [3.129973, 3.895669, 11.810312], [4.697507, 1.76496, 11.268182], [3.150952, -0.285432, 10.601139], [4.710118, 4.577331, 9.809376], [3.090207, 2.512613, 9.047287], [4.690266, 0.395726, 8.553719], [3.289851, 5.275217, 7.759688], [4.652611, 3.129859, 6.856327], [3.045501, 0.777082, 6.505557], [6.120727, 5.112901, 5.276469], [9.276698, 3.541045, 15.848924], [7.719552, 1.392593, 16.306026], [9.237954, -0.662979, 17.098367], [7.694104, 4.246197, 17.838314], [9.28117, 2.103456, 18.487174], [7.705052, 0.009925, 19.18541], [9.278533, -2.105874, 19.883881], [7.704846, 5.866606, 0.356647], [9.284666, 3.757138, 1.040649], [7.712344, 1.643859, 1.766215], [9.292432, -0.456641, 2.409329], [7.71659, 4.435738, 3.147744], [9.303142, 2.338153, 3.836091], [7.750469, 0.207218, 4.525533], [7.555842, -1.205243, 15.043118], [7.788723, 3.370765, 13.840283], [6.217911, 1.119314, 13.618137], [7.937104, -0.985688, 12.630632], [6.28754, 3.893131, 11.81373], [7.855717, 1.77409, 11.309292], [6.293565, -0.278534, 10.613242], [7.845449, 4.586304, 9.856535], [6.283019, 2.502067, 9.055644], [7.810331, 0.444754, 8.568601], [6.199241, 5.279695, 7.828189], [7.629744, 3.02402, 6.050392], [6.204015, 0.77734, 6.504197], [9.28737, 5.127041, 4.977172]]}}, {"cell": "Σ5(210) tilt boundary with one K", "site": "in place of one Mo, 0.4 Å from site 2, 16 neighbours at 2.92–3.69 Å and the next at 4.56", "energy_from_the_grain_eV": -2.3, "k_mesh": [4, 5, 2], "energy_eV": -413829.8214980414, "stress_GPa": [[0.019, -0.0058, 0.4891], [-0.0058, 0.9501, 0.5348], [0.4891, 0.5348, -2.8566]], "total_site_moment_bohr_magnetons": 0.0, "start_made_by": "relaxation in the learned potential PET-OMat", "start_angstrom": {"symbols": ["Mo", "Mo", "Mo", "Mo", "Mo", "Mo", "Mo", "Mo", "Mo", "Mo", "Mo", "Mo", "Mo", "Mo", "Mo", "Mo", "Mo", "Mo", "Mo", "Mo", "Mo", "Mo", "Mo", "Mo", "Mo", "Mo", "Mo", "Mo", "Mo", "Mo", "Mo", "Mo", "Mo", "Mo", "Mo", "Mo", "Mo", "Mo", "Mo", "Mo", "Mo", "Mo", "Mo", "Mo", "Mo", "Mo", "Mo", "Mo", "Mo", "Mo", "Mo", "Mo", "Mo", "K", "Mo", "Mo", "Mo", "Mo", "Mo", "Mo", "Mo", "Mo", "Mo", "Mo", "Mo", "Mo", "Mo", "Mo", "Mo", "Mo", "Mo", "Mo", "Mo", "Mo", "Mo", "Mo", "Mo", "Mo", "Mo", "Mo", "Mo", "Mo", "Mo", "Mo"], "cell": [[9.4533, 0.0, 0.0], [0.0, 7.046074, 0.0], [0.0, -3.053299, 20.233088]], "positions": [[2.974469, 3.627762, 15.802572], [1.416938, 1.472634, 16.314924], [2.951845, -0.558053, 17.064095], [1.395118, 4.352783, 17.805292], [2.98135, 2.22441, 18.473931], [1.408359, 0.131704, 19.165557], [2.979045, -1.96854, 19.888081], [1.405769, 6.016153, 0.325432], [2.992146, 3.905032, 1.034079], [1.416782, 1.820662, 1.756604], [2.980087, -0.335637, 2.41908], [1.382232, 4.616308, 3.099317], [2.967582, 2.539405, 3.842891], [1.403493, 0.430543, 4.442144], [1.297958, -1.213822, 15.019734], [1.483419, 3.230221, 13.806986], [9.370012, 0.992416, 13.665108], [1.624804, -1.163401, 12.595818], [9.437388, 3.718122, 11.806506], [1.548956, 1.594149, 11.259506], [9.449608, -0.473738, 10.573424], [1.565566, 4.386705, 9.772016], [9.423913, 2.319119, 9.076763], [1.556531, 0.187617, 8.521532], [0.034064, 5.063473, 7.683026], [1.450272, 2.910031, 6.822282], [9.367545, 0.637695, 6.490896], [2.573703, 5.242688, 5.250504], [6.124896, 3.62802, 15.802307], [4.568123, 1.470922, 16.315347], [6.102826, -0.557868, 17.062758], [4.547364, 4.346733, 17.810105], [6.132408, 2.22445, 18.473722], [4.558919, 0.13005, 19.170165], [6.127654, -1.968083, 19.886845], [4.554947, 6.000955, 0.346236], [6.128501, 3.905002, 1.034019], [4.560914, 1.801931, 1.759368], [6.130917, -0.334611, 2.4163], [4.540104, 4.596871, 3.193439], [6.192791, 2.537, 3.839171], [4.561183, 0.319087, 4.430437], [4.44006, -1.209292, 15.025661], [4.635573, 3.237904, 13.812782], [3.067336, 0.995076, 13.630666], [4.78373, -1.165234, 12.601186], [3.134314, 3.728497, 11.819928], [4.69873, 1.591282, 11.281485], [3.14513, -0.46372, 10.612433], [4.719291, 4.402044, 9.780748], [3.100152, 2.307945, 9.110261], [4.706337, 0.199771, 8.550419], [3.070256, 5.157452, 7.810095], [4.642571, 3.134713, 6.434571], [3.069979, 0.608135, 6.488756], [6.374997, 5.249795, 5.235041], [9.276268, 3.630608, 15.799682], [7.719087, 1.47283, 16.314682], [9.253637, -0.554928, 17.053123], [7.69961, 4.352847, 17.804706], [9.283595, 2.22428, 18.472941], [7.709746, 0.131669, 19.16487], [9.280115, -1.964851, 19.878656], [7.70437, 6.016294, 0.324636], [9.287458, 3.905017, 1.045369], [7.705553, 1.820197, 1.754827], [9.282791, -0.299621, 2.423163], [7.70205, 4.615528, 3.096015], [9.307351, 2.589637, 3.958299], [7.720228, 0.43412, 4.441227], [7.585115, -1.213314, 15.01825], [7.789088, 3.229824, 13.80639], [6.219648, 0.994662, 13.629783], [7.94176, -1.162732, 12.595422], [6.287286, 3.728376, 11.818832], [7.848359, 1.594511, 11.259805], [6.301833, -0.464054, 10.611078], [7.87267, 4.387005, 9.77108], [6.295084, 2.308749, 9.107553], [7.857257, 0.186936, 8.522209], [6.444372, 5.154649, 7.801747], [7.838359, 2.910824, 6.825677], [6.211451, 0.605119, 6.490215], [9.198122, 5.158941, 5.255123]]}, "relaxed_by_dft_angstrom": {"symbols": ["Mo", "Mo", "Mo", "Mo", "Mo", "Mo", "Mo", "Mo", "Mo", "Mo", "Mo", "Mo", "Mo", "Mo", "Mo", "Mo", "Mo", "Mo", "Mo", "Mo", "Mo", "Mo", "Mo", "Mo", "Mo", "Mo", "Mo", "Mo", "Mo", "Mo", "Mo", "Mo", "Mo", "Mo", "Mo", "Mo", "Mo", "Mo", "Mo", "Mo", "Mo", "Mo", "Mo", "Mo", "Mo", "Mo", "Mo", "Mo", "Mo", "Mo", "Mo", "Mo", "Mo", "K", "Mo", "Mo", "Mo", "Mo", "Mo", "Mo", "Mo", "Mo", "Mo", "Mo", "Mo", "Mo", "Mo", "Mo", "Mo", "Mo", "Mo", "Mo", "Mo", "Mo", "Mo", "Mo", "Mo", "Mo", "Mo", "Mo", "Mo", "Mo", "Mo", "Mo"], "cell": [[9.4533, 0.0, 0.0], [0.0, 7.046074, 0.0], [0.0, -3.053299, 20.233088]], "positions": [[2.952022, 3.637861, 15.794212], [1.389937, 1.482927, 16.312034], [2.916767, -0.555761, 17.056097], [1.36479, 4.350528, 17.799273], [2.955021, 2.224296, 18.468225], [1.386338, 0.129218, 19.160936], [2.956643, -1.979122, 19.882869], [1.384207, 6.007568, 0.321066], [2.970559, 3.891004, 1.027072], [1.398976, 1.8051, 1.747204], [2.970733, -0.348352, 2.428024], [1.378209, 4.59076, 3.08299], [2.948875, 2.529444, 3.852356], [1.396887, 0.394541, 4.438293], [1.235905, -1.209469, 15.020269], [1.486012, 3.219324, 13.802557], [9.384018, 0.989965, 13.684279], [1.708149, -1.16433, 12.613514], [9.466724, 3.719532, 11.811386], [1.579743, 1.588022, 11.269587], [9.494436, -0.469413, 10.594455], [1.599108, 4.383743, 9.792723], [9.454175, 2.321828, 9.078125], [1.573682, 0.183889, 8.531792], [0.076754, 5.076498, 7.717313], [1.489209, 2.924729, 6.854298], [9.373071, 0.696286, 6.498324], [2.511301, 5.232328, 5.259389], [6.101624, 3.637587, 15.794015], [4.53909, 1.478597, 16.309022], [6.067838, -0.554466, 17.05481], [4.516693, 4.343913, 17.805241], [6.1034, 2.224085, 18.466608], [4.532231, 0.124614, 19.167375], [6.104987, -1.975467, 19.87436], [4.53124, 5.996508, 0.341793], [6.102707, 3.892852, 1.020495], [4.539659, 1.785616, 1.759643], [6.118727, -0.342547, 2.406561], [4.527198, 4.572665, 3.18048], [6.184329, 2.511009, 3.824125], [4.563751, 0.301245, 4.458902], [4.388114, -1.203509, 15.027309], [4.635577, 3.231769, 13.80666], [3.08356, 0.994814, 13.668712], [4.863402, -1.159722, 12.61634], [3.165733, 3.727584, 11.819941], [4.730286, 1.589045, 11.282318], [3.191222, -0.455148, 10.624506], [4.753775, 4.410273, 9.775737], [3.129156, 2.311629, 9.113714], [4.721058, 0.210857, 8.534658], [3.047159, 5.190307, 7.858235], [4.659416, 3.224176, 6.414328], [3.056889, 0.659548, 6.477923], [6.453832, 5.266083, 5.153223], [9.251956, 3.638866, 15.792677], [7.692517, 1.483411, 16.308844], [9.219182, -0.548168, 17.046803], [7.669401, 4.350578, 17.796626], [9.257101, 2.222998, 18.466083], [7.68391, 0.12922, 19.157476], [9.258908, -1.969992, 19.866612], [7.680759, 6.009605, 0.31417], [9.266911, 3.893022, 1.033706], [7.684353, 1.802226, 1.741187], [9.270848, -0.312078, 2.410511], [7.700808, 4.584128, 3.061227], [9.300518, 2.589295, 3.963331], [7.727982, 0.403982, 4.437928], [7.540209, -1.205266, 15.022288], [7.784306, 3.230195, 13.797874], [6.229476, 0.991455, 13.658064], [8.011138, -1.161634, 12.616649], [6.313062, 3.726959, 11.809944], [7.878345, 1.583618, 11.271271], [6.346049, -0.464199, 10.614679], [7.904359, 4.383689, 9.79225], [6.327653, 2.313194, 9.098421], [7.880624, 0.170015, 8.532196], [6.490602, 5.170438, 7.797723], [7.867772, 2.930915, 6.860903], [6.2368, 0.631813, 6.496857], [9.19077, 5.14924, 5.255717]]}}], "run_times": ["r²SCAN equation of state in the DFT code (1 atoms): 13 s on 16 vCPUs (Intel Xeon).", "vibrations with the learned potential PET-OMat (128 atoms): 84 s on 16 vCPUs (AMD EPYC).", "search for sites, and vibrations, with the learned potential PET-OMat, 4 runs (84 to 128 atoms): 92 to 170 s each on 16 vCPUs (AMD EPYC, Intel Xeon).", "r²SCAN relaxation, 10 runs (84 to 128 atoms): 46 to 787 s each on 16 vCPUs (AMD EPYC, Intel Xeon).", "search for the boundary's structure with the learned potential PET-OMat, 3 runs (84 to 108 atoms): 34 to 50 s each on 16 vCPUs (AMD EPYC).", "r²SCAN relaxation, 3 runs (96 atoms): 144 to 877 s each on 60 vCPUs (AMD EPYC, Intel Xeon)."]}